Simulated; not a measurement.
{"material": "Se in W at 800 K", "family": "solutes at the grain boundaries of liners, plugs and other chip metals", "design": {"metal": "W", "solute": "Se", "kelvin": 800}, "subject": "A solute's segregation to high-angle grain boundaries of a metal", "method": "The DFT code: r²SCAN with PAW at 420 eV and Gaussian smearing of 0.2 eV, extrapolated to none, with spin where the host is Co, and a starting spin on solutes that may keep one. One solute lies in a crystal of 96 to 128 atoms, or at one of three high-angle boundaries in a periodic bicrystal of 80 to 112. The learned potential PET-OMat (or PET-MAD, for Ti, and for O and F in Co, Mo and W) picks up to four sites at each, and DFT relaxes them. The boundaries' widths, the harmonic vibrations and the thermal expansion come from such a potential. White and Coghlan's isotherm combines the sites. Each energy is corrected, from DFT's stress, for the strain that the cell would release if the grain could swell or the boundary widen. The boundary's stiffness is the potential's.", "check_against_measurements": {"summary": "No usable free energy of one solute was found measured in any of these metals, so the checks are on others. On fourteen pairs in Cu, Ni, Al, Pt and Nb, the change between two solutes was 0.28 eV off, against 0.46 for predicting no change, and on ten in Fe it was 0.55 against 0.35, mostly since P and S were 1.1 and 0.7 eV too strong, with nearly every large change in the right direction. The measured values were about 0.6 of ours, so the error grows with the strength. Four pairs in hcp metals were checked, which is too few for a verdict. Ca and Y in Mg (−0.37 and −0.25 eV) were near the −0.32 and −0.27 that we derived from single boundaries' profiles (Mouhib 2024, whose own value from the peak is about −0.16, and Robson 2016). Co and Cr in Zr were too strong by 1.2 and 0.5 eV, against tracer diffusion's −0.07 and 0 (Corvalán Moya 2007), and the cause is unchecked. In an as-grown Ru film, which needn't be at equilibrium, one impurity that segregates in our calculation wasn't enriched at the boundaries (Wang and co-workers). Nothing checks the deepest site or the added volume, and the clean boundaries' energies, which the reports print, failed a check against hot metals, by threefold in W and Mo.", "properties": {"free energy of segregation to the boundaries": {"bar": "unchecked", "least_change_taken_as_resolved": "0.7 eV"}}, "failed": {"a clean boundary's energy": "an error in a change of 0.60 in the logarithm, against a bar of 0.30 and 0.50 for predicting no change"}}, "limits": "Three ordered boundaries stand for a polycrystal's. The sites fill independently, so solutes neither attract nor repel one another, beyond their own images 5 to 10 Å away. Whether the solute would dissolve or precipitate isn't tested. A site is set aside if the boundary rebuilds around it and stays so without the solute. In the small cell one grain can slide about 1 Å towards a solute. Such sites are kept, and their number is rough. A solute with no preference comes out near −0.05 eV, since the sites that are counted can make several monolayers. The boundaries in Ti, hcp Co and Au include twins or other boundaries of low energy, since some that are more general rebuild in the potential. r²SCAN in the DFT code gives hcp Co a fault of −75 mJ/m², against a measured 27 (Korner 1983), and magnetises Pd, which is held nonmagnetic here. The causes are unchecked. A solute with spin starts from one state in each cell, and no lower one is sought. In test cells of non-magnetic metals, of which only Cu's had a grain boundary, other starts lowered none by more than 0.13 eV, except Co in Au (0.7 eV). At the twist boundaries of Ti and hcp Co, the k-mesh lacks some of the cell's symmetry along its long axis, which the DFT code may warn of. The effect wasn't measured.", "values": [{"property": "volume that one dissolved atom adds", "value": 0.058, "unit": "Å³"}, {"property": "free energy of segregation to the boundaries", "value": -1.751, "unit": "eV"}, {"property": "segregation energy at the deepest site that was calculated", "value": -2.817, "unit": "eV"}], "free_energy_of_segregation_eV_by_kelvin": {"400": -1.765, "500": -1.76, "600": -1.756, "700": -1.753, "800": -1.751, "900": -1.747}, "report": "W is bcc here, with a = 3.169 Å and a bulk modulus of 320 GPa.\nIn the grain, Se (in place of one W, 14 neighbours at 2.76–3.20 Å and the next at 4.48) changes the volume by +0.06 Å³, or +0% of one W atom's. The learned potential PET-OMat relaxed that cell, and r²SCAN relaxed it further.\nThe energy to move one Se from the grain to each site, without vibrations, so that a negative one attracts it. The learned potential PET-OMat picked and first relaxed these sites, and r²SCAN in the DFT code relaxed them further wherever its forces asked for that. A site's number names a place in that clean boundary, and is the same for every solute in this metal. Its count can take in other sites that are nearly alike.\n  Σ3(111) tilt, clean 2.58 J/m² at 0 K:\n    -1.79 eV, counted as 5.7 sites/nm² (interstitial, 9 neighbours at 2.33–2.84 Å and the next at 3.35)\n    -1.62 eV, counted as 11.5 sites/nm² (in place of one W, 0.2 Å from site 1, with like sites only 2.49 Å apart, 11 neighbours at 2.42–3.11 Å and the next at 4.14)\n    -1.36 eV, counted as 11.5 sites/nm² (in place of one W, 0.0 Å from site 2, 13 neighbours at 2.67–3.33 Å and the next at 3.98)\n  Σ5(310) tilt, clean 2.38 J/m² at 0 K:\n    -1.80 eV, counted as 12.6 sites/nm² (in place of one W, 0.1 Å from site 1, with like sites only 2.57 Å apart, 6 neighbours at 2.53–2.76 Å and the next at 3.06)\n    -1.66 eV, counted as 6.3 sites/nm² (in place of one W, 0.5 Å from site 2, 8 neighbours at 2.59–3.03 Å and the next at 3.23)\n    -1.46 eV, counted as 6.3 sites/nm² (interstitial, 8 neighbours at 2.42–2.62 Å and the next at 3.40)\n  Σ5(210) tilt, clean 2.93 J/m² at 0 K:\n    -2.82 eV, counted as 4.5 sites/nm² (in place of one W, 0.3 Å from site 1, 12 neighbours at 2.59–3.48 Å and the next at 4.05)\n    -2.60 eV, counted as 4.5 sites/nm² (in place of one W, 0.3 Å from site 4, 12 neighbours at 2.55–3.35 Å and the next at 4.03)\n    Sites set aside, since the metal stayed rebuilt in the potential once the solute was gone: 3.\nTo the three boundaries together, at 800 K and a quarter of a monolayer, the free energy of segregation is -1.75 eV. It would be -1.88 without the vibrations and thermal expansion, which are the learned potential's, on the structures that it relaxed.", "cells": [{"cell": "clean grain", "k_mesh": [6, 6, 6], "energy_eV": -1330853.9643856292, "stress_GPa": [[0.0317, 0.0, -0.0], [0.0, 0.0317, 0.0], [-0.0, 0.0, 0.0317]], "total_site_moment_bohr_magnetons": 0.0, "start_made_by": "the ideal lattice", "start_angstrom": {"symbols": ["W", "W", "W", "W", "W", "W", "W", "W", "W", "W", "W", "W", "W", "W", "W", "W", "W", "W", "W", "W", "W", "W", "W", "W", "W", "W", "W", "W", "W", "W", "W", "W", "W", "W", "W", "W", "W", "W", "W", "W", "W", "W", "W", "W", "W", "W", "W", "W", "W", "W", "W", "W", "W", "W", "W", "W", "W", "W", "W", "W", "W", "W", "W", "W", "W", "W", "W", "W", "W", "W", "W", "W", "W", "W", "W", "W", "W", "W", "W", "W", "W", "W", "W", "W", "W", "W", "W", "W", "W", "W", "W", "W", "W", "W", "W", "W", "W", "W", "W", "W", "W", "W", "W", "W", "W", "W", "W", "W", "W", "W", "W", "W", "W", "W", "W", "W", "W", "W", "W", "W", "W", "W", "W", "W", "W", "W", "W", "W"], "cell": [[12.6752, 0.0, 0.0], [0.0, 12.6752, 0.0], [0.0, 0.0, 12.6752]], "positions": [[0.0, 0.0, 0.0], [1.5844, 1.5844, 1.5844], [0.0, 0.0, 3.1688], [1.5844, 1.5844, 4.7532], [0.0, 0.0, 6.3376], [1.5844, 1.5844, 7.922], [0.0, 0.0, 9.5064], [1.5844, 1.5844, 11.0908], [0.0, 3.1688, 0.0], [1.5844, 4.7532, 1.5844], [0.0, 3.1688, 3.1688], [1.5844, 4.7532, 4.7532], [0.0, 3.1688, 6.3376], [1.5844, 4.7532, 7.922], [0.0, 3.1688, 9.5064], [1.5844, 4.7532, 11.0908], [0.0, 6.3376, 0.0], [1.5844, 7.922, 1.5844], [0.0, 6.3376, 3.1688], [1.5844, 7.922, 4.7532], [0.0, 6.3376, 6.3376], [1.5844, 7.922, 7.922], [0.0, 6.3376, 9.5064], [1.5844, 7.922, 11.0908], [0.0, 9.5064, 0.0], [1.5844, 11.0908, 1.5844], [0.0, 9.5064, 3.1688], [1.5844, 11.0908, 4.7532], [0.0, 9.5064, 6.3376], [1.5844, 11.0908, 7.922], [0.0, 9.5064, 9.5064], [1.5844, 11.0908, 11.0908], [3.1688, 0.0, 0.0], [4.7532, 1.5844, 1.5844], [3.1688, 0.0, 3.1688], [4.7532, 1.5844, 4.7532], [3.1688, 0.0, 6.3376], [4.7532, 1.5844, 7.922], [3.1688, 0.0, 9.5064], [4.7532, 1.5844, 11.0908], [3.1688, 3.1688, 0.0], [4.7532, 4.7532, 1.5844], [3.1688, 3.1688, 3.1688], [4.7532, 4.7532, 4.7532], [3.1688, 3.1688, 6.3376], [4.7532, 4.7532, 7.922], [3.1688, 3.1688, 9.5064], [4.7532, 4.7532, 11.0908], [3.1688, 6.3376, 0.0], [4.7532, 7.922, 1.5844], [3.1688, 6.3376, 3.1688], [4.7532, 7.922, 4.7532], [3.1688, 6.3376, 6.3376], [4.7532, 7.922, 7.922], [3.1688, 6.3376, 9.5064], [4.7532, 7.922, 11.0908], [3.1688, 9.5064, 0.0], [4.7532, 11.0908, 1.5844], [3.1688, 9.5064, 3.1688], [4.7532, 11.0908, 4.7532], [3.1688, 9.5064, 6.3376], [4.7532, 11.0908, 7.922], [3.1688, 9.5064, 9.5064], [4.7532, 11.0908, 11.0908], [6.3376, 0.0, 0.0], [7.922, 1.5844, 1.5844], [6.3376, 0.0, 3.1688], [7.922, 1.5844, 4.7532], [6.3376, 0.0, 6.3376], [7.922, 1.5844, 7.922], [6.3376, 0.0, 9.5064], [7.922, 1.5844, 11.0908], [6.3376, 3.1688, 0.0], [7.922, 4.7532, 1.5844], [6.3376, 3.1688, 3.1688], [7.922, 4.7532, 4.7532], [6.3376, 3.1688, 6.3376], [7.922, 4.7532, 7.922], [6.3376, 3.1688, 9.5064], [7.922, 4.7532, 11.0908], [6.3376, 6.3376, 0.0], [7.922, 7.922, 1.5844], [6.3376, 6.3376, 3.1688], [7.922, 7.922, 4.7532], [6.3376, 6.3376, 6.3376], [7.922, 7.922, 7.922], [6.3376, 6.3376, 9.5064], [7.922, 7.922, 11.0908], [6.3376, 9.5064, 0.0], [7.922, 11.0908, 1.5844], [6.3376, 9.5064, 3.1688], [7.922, 11.0908, 4.7532], [6.3376, 9.5064, 6.3376], [7.922, 11.0908, 7.922], [6.3376, 9.5064, 9.5064], [7.922, 11.0908, 11.0908], [9.5064, 0.0, 0.0], [11.0908, 1.5844, 1.5844], [9.5064, 0.0, 3.1688], [11.0908, 1.5844, 4.7532], [9.5064, 0.0, 6.3376], [11.0908, 1.5844, 7.922], [9.5064, 0.0, 9.5064], [11.0908, 1.5844, 11.0908], [9.5064, 3.1688, 0.0], [11.0908, 4.7532, 1.5844], [9.5064, 3.1688, 3.1688], [11.0908, 4.7532, 4.7532], [9.5064, 3.1688, 6.3376], [11.0908, 4.7532, 7.922], [9.5064, 3.1688, 9.5064], [11.0908, 4.7532, 11.0908], [9.5064, 6.3376, 0.0], [11.0908, 7.922, 1.5844], [9.5064, 6.3376, 3.1688], [11.0908, 7.922, 4.7532], [9.5064, 6.3376, 6.3376], [11.0908, 7.922, 7.922], [9.5064, 6.3376, 9.5064], [11.0908, 7.922, 11.0908], [9.5064, 9.5064, 0.0], [11.0908, 11.0908, 1.5844], [9.5064, 9.5064, 3.1688], [11.0908, 11.0908, 4.7532], [9.5064, 9.5064, 6.3376], [11.0908, 11.0908, 7.922], [9.5064, 9.5064, 9.5064], [11.0908, 11.0908, 11.0908]]}, "relaxed_by_dft_angstrom": {"symbols": ["W", "W", "W", "W", "W", "W", "W", "W", "W", "W", "W", "W", "W", "W", "W", "W", "W", "W", "W", "W", "W", "W", "W", "W", "W", "W", "W", "W", "W", "W", "W", "W", "W", "W", "W", "W", "W", "W", "W", "W", "W", "W", "W", "W", "W", "W", "W", "W", "W", "W", "W", "W", "W", "W", "W", "W", "W", "W", "W", "W", "W", "W", "W", "W", "W", "W", "W", "W", "W", "W", "W", "W", "W", "W", "W", "W", "W", "W", "W", "W", "W", "W", "W", "W", "W", "W", "W", "W", "W", "W", "W", "W", "W", "W", "W", "W", "W", "W", "W", "W", "W", "W", "W", "W", "W", "W", "W", "W", "W", "W", "W", "W", "W", "W", "W", "W", "W", "W", "W", "W", "W", "W", "W", "W", "W", "W", "W", "W"], "cell": [[12.6752, 0.0, 0.0], [0.0, 12.6752, 0.0], [0.0, 0.0, 12.6752]], "positions": [[-0.0, -0.0, -0.0], [1.5844, 1.5844, 1.5844], [-0.0, -0.0, 3.1688], [1.5844, 1.5844, 4.7532], [-0.0, -0.0, 6.3376], [1.5844, 1.5844, 7.922], [-0.0, -0.0, 9.5064], [1.5844, 1.5844, 11.0908], [-0.0, 3.1688, -0.0], [1.5844, 4.7532, 1.5844], [-0.0, 3.1688, 3.1688], [1.5844, 4.7532, 4.7532], [-0.0, 3.1688, 6.3376], [1.5844, 4.7532, 7.922], [-0.0, 3.1688, 9.5064], [1.5844, 4.7532, 11.0908], [-0.0, 6.3376, -0.0], [1.5844, 7.922, 1.5844], [-0.0, 6.3376, 3.1688], [1.5844, 7.922, 4.7532], [-0.0, 6.3376, 6.3376], [1.5844, 7.922, 7.922], [-0.0, 6.3376, 9.5064], [1.5844, 7.922, 11.0908], [-0.0, 9.5064, -0.0], [1.5844, 11.0908, 1.5844], [-0.0, 9.5064, 3.1688], [1.5844, 11.0908, 4.7532], [-0.0, 9.5064, 6.3376], [1.5844, 11.0908, 7.922], [-0.0, 9.5064, 9.5064], [1.5844, 11.0908, 11.0908], [3.1688, -0.0, -0.0], [4.7532, 1.5844, 1.5844], [3.1688, -0.0, 3.1688], [4.7532, 1.5844, 4.7532], [3.1688, -0.0, 6.3376], [4.7532, 1.5844, 7.922], [3.1688, -0.0, 9.5064], [4.7532, 1.5844, 11.0908], [3.1688, 3.1688, -0.0], [4.7532, 4.7532, 1.5844], [3.1688, 3.1688, 3.1688], [4.7532, 4.7532, 4.7532], [3.1688, 3.1688, 6.3376], [4.7532, 4.7532, 7.922], [3.1688, 3.1688, 9.5064], [4.7532, 4.7532, 11.0908], [3.1688, 6.3376, -0.0], [4.7532, 7.922, 1.5844], [3.1688, 6.3376, 3.1688], [4.7532, 7.922, 4.7532], [3.1688, 6.3376, 6.3376], [4.7532, 7.922, 7.922], [3.1688, 6.3376, 9.5064], [4.7532, 7.922, 11.0908], [3.1688, 9.5064, -0.0], [4.7532, 11.0908, 1.5844], [3.1688, 9.5064, 3.1688], [4.7532, 11.0908, 4.7532], [3.1688, 9.5064, 6.3376], [4.7532, 11.0908, 7.922], [3.1688, 9.5064, 9.5064], [4.7532, 11.0908, 11.0908], [6.3376, -0.0, -0.0], [7.922, 1.5844, 1.5844], [6.3376, -0.0, 3.1688], [7.922, 1.5844, 4.7532], [6.3376, -0.0, 6.3376], [7.922, 1.5844, 7.922], [6.3376, -0.0, 9.5064], [7.922, 1.5844, 11.0908], [6.3376, 3.1688, -0.0], [7.922, 4.7532, 1.5844], [6.3376, 3.1688, 3.1688], [7.922, 4.7532, 4.7532], [6.3376, 3.1688, 6.3376], [7.922, 4.7532, 7.922], [6.3376, 3.1688, 9.5064], [7.922, 4.7532, 11.0908], [6.3376, 6.3376, -0.0], [7.922, 7.922, 1.5844], [6.3376, 6.3376, 3.1688], [7.922, 7.922, 4.7532], [6.3376, 6.3376, 6.3376], [7.922, 7.922, 7.922], [6.3376, 6.3376, 9.5064], [7.922, 7.922, 11.0908], [6.3376, 9.5064, -0.0], [7.922, 11.0908, 1.5844], [6.3376, 9.5064, 3.1688], [7.922, 11.0908, 4.7532], [6.3376, 9.5064, 6.3376], [7.922, 11.0908, 7.922], [6.3376, 9.5064, 9.5064], [7.922, 11.0908, 11.0908], [9.5064, -0.0, -0.0], [11.0908, 1.5844, 1.5844], [9.5064, -0.0, 3.1688], [11.0908, 1.5844, 4.7532], [9.5064, -0.0, 6.3376], [11.0908, 1.5844, 7.922], [9.5064, -0.0, 9.5064], [11.0908, 1.5844, 11.0908], [9.5064, 3.1688, -0.0], [11.0908, 4.7532, 1.5844], [9.5064, 3.1688, 3.1688], [11.0908, 4.7532, 4.7532], [9.5064, 3.1688, 6.3376], [11.0908, 4.7532, 7.922], [9.5064, 3.1688, 9.5064], [11.0908, 4.7532, 11.0908], [9.5064, 6.3376, -0.0], [11.0908, 7.922, 1.5844], [9.5064, 6.3376, 3.1688], [11.0908, 7.922, 4.7532], [9.5064, 6.3376, 6.3376], [11.0908, 7.922, 7.922], [9.5064, 6.3376, 9.5064], [11.0908, 7.922, 11.0908], [9.5064, 9.5064, -0.0], [11.0908, 11.0908, 1.5844], [9.5064, 9.5064, 3.1688], [11.0908, 11.0908, 4.7532], [9.5064, 9.5064, 6.3376], [11.0908, 11.0908, 7.922], [9.5064, 9.5064, 9.5064], [11.0908, 11.0908, 11.0908]]}}, {"cell": "grain with one Se", "site": "in place of one W, 14 neighbours at 2.76–3.20 Å and the next at 4.48", "energy_from_the_grain_eV": 0.0, "k_mesh": [6, 6, 6], "energy_eV": -1325932.0820851696, "stress_GPa": [[0.0226, 0.0, -0.0], [0.0, 0.0226, -0.0], [-0.0, -0.0, 0.0226]], "total_site_moment_bohr_magnetons": 0.0, "start_made_by": "relaxation in the learned potential PET-OMat", "start_angstrom": {"symbols": ["Se", "W", "W", "W", "W", "W", "W", "W", "W", "W", "W", "W", "W", "W", "W", "W", "W", "W", "W", "W", "W", "W", "W", "W", "W", "W", "W", "W", "W", "W", "W", "W", "W", "W", "W", "W", "W", "W", "W", "W", "W", "W", "W", "W", "W", "W", "W", "W", "W", "W", "W", "W", "W", "W", "W", "W", "W", "W", "W", "W", "W", "W", "W", "W", "W", "W", "W", "W", "W", "W", "W", "W", "W", "W", "W", "W", "W", "W", "W", "W", "W", "W", "W", "W", "W", "W", "W", "W", "W", "W", "W", "W", "W", "W", "W", "W", "W", "W", "W", "W", "W", "W", "W", "W", "W", "W", "W", "W", "W", "W", "W", "W", "W", "W", "W", "W", "W", "W", "W", "W", "W", "W", "W", "W", "W", "W", "W", "W"], "cell": [[12.6752, 0.0, 0.0], [0.0, 12.6752, 0.0], [0.0, 0.0, 12.6752]], "positions": [[0.000457, 0.001355, 0.004553], [1.587618, 1.588516, 1.591713], [0.000457, 0.001355, 3.194456], [1.587133, 1.588032, 4.762929], [0.000457, 0.001355, 6.342153], [1.587133, 1.588032, 7.921377], [0.000457, 0.001355, 9.48985], [1.587618, 1.588516, 11.092592], [0.000457, 3.191258, 0.004553], [1.587133, 4.759731, 1.591229], [0.000457, 3.167718, 3.170916], [1.584517, 4.753395, 4.756592], [0.000457, 3.170577, 6.342153], [1.584517, 4.753395, 7.927714], [0.000457, 3.167718, 9.51339], [1.587133, 4.759731, 11.093077], [0.000457, 6.338955, 0.004553], [1.587133, 7.918179, 1.591229], [0.000457, 6.338955, 3.173774], [1.584517, 7.924516, 4.756592], [0.000457, 6.338955, 6.342153], [1.584517, 7.924516, 7.927714], [0.000457, 6.338955, 9.510531], [1.587133, 7.918179, 11.093077], [0.000457, 9.486653, 0.004553], [1.587618, 11.089395, 1.591713], [0.000457, 9.510193, 3.170916], [1.587133, 11.089879, 4.762929], [0.000457, 9.507334, 6.342153], [1.587133, 11.089879, 7.921377], [0.000457, 9.510193, 9.51339], [1.587618, 11.089395, 11.092592], [3.19036, 0.001355, 0.004553], [4.758833, 1.588032, 1.591229], [3.16682, 0.001355, 3.170916], [4.752496, 1.585415, 4.756592], [3.169679, 0.001355, 6.342153], [4.752496, 1.585415, 7.927714], [3.16682, 0.001355, 9.51339], [4.758833, 1.588032, 11.093077], [3.16682, 3.167718, 0.004553], [4.752496, 4.753395, 1.588612], [3.164618, 3.165516, 3.168714], [4.754219, 4.755117, 4.758314], [3.169911, 3.170809, 6.342153], [4.754219, 4.755117, 7.925991], [3.164618, 3.165516, 9.515592], [4.752496, 4.753395, 11.095693], [3.169679, 6.338955, 0.004553], [4.752496, 7.924516, 1.588612], [3.169911, 6.338955, 3.174007], [4.754219, 7.922794, 4.758314], [3.169655, 6.338955, 6.342153], [4.754219, 7.922794, 7.925991], [3.169911, 6.338955, 9.510299], [4.752496, 7.924516, 11.095693], [3.16682, 9.510193, 0.004553], [4.758833, 11.089879, 1.591229], [3.164618, 9.512395, 3.168714], [4.752496, 11.092496, 4.756592], [3.169911, 9.507102, 6.342153], [4.752496, 11.092496, 7.927714], [3.164618, 9.512395, 9.515592], [4.758833, 11.089879, 11.093077], [6.338057, 0.001355, 0.004553], [7.917281, 1.588032, 1.591229], [6.338057, 0.001355, 3.173774], [7.923618, 1.585415, 4.756592], [6.338057, 0.001355, 6.342153], [7.923618, 1.585415, 7.927714], [6.338057, 0.001355, 9.510531], [7.917281, 1.588032, 11.093077], [6.338057, 3.170577, 0.004553], [7.923618, 4.753395, 1.588612], [6.338057, 3.170809, 3.174007], [7.921896, 4.755117, 4.758314], [6.338057, 3.170553, 6.342153], [7.921896, 4.755117, 7.925991], [6.338057, 3.170809, 9.510299], [7.923618, 4.753395, 11.095693], [6.338057, 6.338955, 0.004553], [7.923618, 7.924516, 1.588612], [6.338057, 6.338955, 3.17375], [7.921896, 7.922794, 4.758314], [6.338057, 6.338955, 6.342153], [7.921896, 7.922794, 7.925991], [6.338057, 6.338955, 9.510555], [7.923618, 7.924516, 11.095693], [6.338057, 9.507334, 0.004553], [7.917281, 11.089879, 1.591229], [6.338057, 9.507102, 3.174007], [7.923618, 11.092496, 4.756592], [6.338057, 9.507358, 6.342153], [7.923618, 11.092496, 7.927714], [6.338057, 9.507102, 9.510299], [7.917281, 11.089879, 11.093077], [9.485754, 0.001355, 0.004553], [11.088497, 1.588516, 1.591713], [9.509294, 0.001355, 3.170916], [11.088981, 1.588032, 4.762929], [9.506436, 0.001355, 6.342153], [11.088981, 1.588032, 7.921377], [9.509294, 0.001355, 9.51339], [11.088497, 1.588516, 11.092592], [9.509294, 3.167718, 0.004553], [11.088981, 4.759731, 1.591229], [9.511496, 3.165516, 3.168714], [11.091598, 4.753395, 4.756592], [9.506203, 3.170809, 6.342153], [11.091598, 4.753395, 7.927714], [9.511496, 3.165516, 9.515592], [11.088981, 4.759731, 11.093077], [9.506436, 6.338955, 0.004553], [11.088981, 7.918179, 1.591229], [9.506203, 6.338955, 3.174007], [11.091598, 7.924516, 4.756592], [9.50646, 6.338955, 6.342153], [11.091598, 7.924516, 7.927714], [9.506203, 6.338955, 9.510299], [11.088981, 7.918179, 11.093077], [9.509294, 9.510193, 0.004553], [11.088497, 11.089395, 1.591713], [9.511496, 9.512395, 3.168714], [11.088981, 11.089879, 4.762929], [9.506203, 9.507102, 6.342153], [11.088981, 11.089879, 7.921377], [9.511496, 9.512395, 9.515592], [11.088497, 11.089395, 11.092592]]}, "relaxed_by_dft_angstrom": {"symbols": ["Se", "W", "W", "W", "W", "W", "W", "W", "W", "W", "W", "W", "W", "W", "W", "W", "W", "W", "W", "W", "W", "W", "W", "W", "W", "W", "W", "W", "W", "W", "W", "W", "W", "W", "W", "W", "W", "W", "W", "W", "W", "W", "W", "W", "W", "W", "W", "W", "W", "W", "W", "W", "W", "W", "W", "W", "W", "W", "W", "W", "W", "W", "W", "W", "W", "W", "W", "W", "W", "W", "W", "W", "W", "W", "W", "W", "W", "W", "W", "W", "W", "W", "W", "W", "W", "W", "W", "W", "W", "W", "W", "W", "W", "W", "W", "W", "W", "W", "W", "W", "W", "W", "W", "W", "W", "W", "W", "W", "W", "W", "W", "W", "W", "W", "W", "W", "W", "W", "W", "W", "W", "W", "W", "W", "W", "W", "W", "W"], "cell": [[12.6752, 0.0, 0.0], [0.0, 12.6752, 0.0], [0.0, 0.0, 12.6752]], "positions": [[0.000457, 0.001355, 0.004553], [1.595432, 1.59633, 1.599528], [0.000457, 0.001355, 3.203216], [1.586711, 1.587609, 4.765908], [0.000457, 0.001355, 6.342153], [1.586711, 1.587609, 7.918398], [0.000457, 0.001355, 9.48109], [1.595432, 1.59633, 11.084778], [0.000457, 3.200018, 0.004553], [1.586711, 4.762711, 1.590807], [0.000457, 3.166776, 3.169974], [1.584092, 4.753701, 4.756898], [0.000457, 3.173103, 6.342153], [1.584092, 4.753701, 7.927407], [0.000457, 3.166776, 9.514332], [1.586711, 4.762711, 11.093499], [0.000457, 6.338955, 0.004553], [1.586711, 7.9152, 1.590807], [0.000457, 6.338955, 3.1763], [1.584092, 7.92421, 4.756898], [0.000457, 6.338955, 6.342153], [1.584092, 7.92421, 7.927407], [0.000457, 6.338955, 9.508005], [1.586711, 7.9152, 11.093499], [0.000457, 9.477892, 0.004553], [1.595432, 11.081581, 1.599528], [0.000457, 9.511135, 3.169974], [1.586711, 11.090301, 4.765908], [0.000457, 9.504808, 6.342153], [1.586711, 11.090301, 7.918398], [0.000457, 9.511135, 9.514332], [1.595432, 11.081581, 11.084778], [3.19912, 0.001355, 0.004553], [4.761812, 1.587609, 1.590807], [3.165878, 0.001355, 3.169974], [4.752803, 1.58499, 4.756898], [3.172205, 0.001355, 6.342153], [4.752803, 1.58499, 7.927407], [3.165878, 0.001355, 9.514332], [4.761812, 1.587609, 11.093499], [3.165878, 3.166776, 0.004553], [4.752803, 4.753701, 1.588188], [3.163907, 3.164805, 3.168003], [4.75448, 4.755378, 4.758575], [3.170705, 3.171603, 6.342153], [4.75448, 4.755378, 7.92573], [3.163907, 3.164805, 9.516303], [4.752803, 4.753701, 11.096118], [3.172205, 6.338955, 0.004553], [4.752803, 7.92421, 1.588188], [3.170705, 6.338955, 3.1748], [4.75448, 7.922533, 4.758575], [3.173054, 6.338955, 6.342153], [4.75448, 7.922533, 7.92573], [3.170705, 6.338955, 9.509505], [4.752803, 7.92421, 11.096118], [3.165878, 9.511135, 0.004553], [4.761812, 11.090301, 1.590807], [3.163907, 9.513105, 3.168003], [4.752803, 11.09292, 4.756898], [3.170705, 9.506308, 6.342153], [4.752803, 11.09292, 7.927407], [3.163907, 9.513105, 9.516303], [4.761812, 11.090301, 11.093499], [6.338057, 0.001355, 0.004553], [7.914302, 1.587609, 1.590807], [6.338057, 0.001355, 3.1763], [7.923312, 1.58499, 4.756898], [6.338057, 0.001355, 6.342153], [7.923312, 1.58499, 7.927407], [6.338057, 0.001355, 9.508005], [7.914302, 1.587609, 11.093499], [6.338057, 3.173103, 0.004553], [7.923312, 4.753701, 1.588188], [6.338057, 3.171603, 3.1748], [7.921635, 4.755378, 4.758575], [6.338057, 3.173953, 6.342153], [7.921635, 4.755378, 7.92573], [6.338057, 3.171603, 9.509505], [7.923312, 4.753701, 11.096118], [6.338057, 6.338955, 0.004553], [7.923312, 7.92421, 1.588188], [6.338057, 6.338955, 3.17715], [7.921635, 7.922533, 4.758575], [6.338057, 6.338955, 6.342153], [7.921635, 7.922533, 7.92573], [6.338057, 6.338955, 9.507156], [7.923312, 7.92421, 11.096118], [6.338057, 9.504808, 0.004553], [7.914302, 11.090301, 1.590807], [6.338057, 9.506308, 3.1748], [7.923312, 11.09292, 4.756898], [6.338057, 9.503958, 6.342153], [7.923312, 11.09292, 7.927407], [6.338057, 9.506308, 9.509505], [7.914302, 11.090301, 11.093499], [9.476994, 0.001355, 0.004553], [11.080682, 1.59633, 1.599528], [9.510236, 0.001355, 3.169974], [11.089403, 1.587609, 4.765908], [9.50391, 0.001355, 6.342153], [11.089403, 1.587609, 7.918398], [9.510236, 0.001355, 9.514332], [11.080682, 1.59633, 11.084778], [9.510236, 3.166776, 0.004553], [11.089403, 4.762711, 1.590807], [9.512207, 3.164805, 3.168003], [11.092022, 4.753701, 4.756898], [9.50541, 3.171603, 6.342153], [11.092022, 4.753701, 7.927407], [9.512207, 3.164805, 9.516303], [11.089403, 4.762711, 11.093499], [9.50391, 6.338955, 0.004553], [11.089403, 7.9152, 1.590807], [9.50541, 6.338955, 3.1748], [11.092022, 7.92421, 4.756898], [9.50306, 6.338955, 6.342153], [11.092022, 7.92421, 7.927407], [9.50541, 6.338955, 9.509505], [11.089403, 7.9152, 11.093499], [9.510236, 9.511135, 0.004553], [11.080682, 11.081581, 1.599528], [9.512207, 9.513105, 3.168003], [11.089403, 11.090301, 4.765908], [9.50541, 9.506308, 6.342153], [11.089403, 11.090301, 7.918398], [9.512207, 9.513105, 9.516303], [11.080682, 11.081581, 11.084778]]}}, {"cell": "clean Σ3(111) tilt boundary", "k_mesh": [5, 5, 2], "energy_eV": -998118.0298213629, "stress_GPa": [[3.2011, 0.0045, -0.0], [0.0045, 3.2063, 0.0], [-0.0, 0.0, 0.6049]], "total_site_moment_bohr_magnetons": 0.0, "start_made_by": "relaxation in the learned potential PET-OMat", "start_angstrom": {"symbols": ["W", "W", "W", "W", "W", "W", "W", "W", "W", "W", "W", "W", "W", "W", "W", "W", "W", "W", "W", "W", "W", "W", "W", "W", "W", "W", "W", "W", "W", "W", "W", "W", "W", "W", "W", "W", "W", "W", "W", "W", "W", "W", "W", "W", "W", "W", "W", "W", "W", "W", "W", "W", "W", "W", "W", "W", "W", "W", "W", "W", "W", "W", "W", "W", "W", "W", "W", "W", "W", "W", "W", "W", "W", "W", "W", "W", "W", "W", "W", "W", "W", "W", "W", "W", "W", "W", "W", "W", "W", "W", "W", "W", "W", "W", "W", "W"], "cell": [[8.96272, -0.0, -0.0], [4.48136, 7.761943, -0.0], [-2.24068, 1.293657, 22.683283]], "positions": [[3.373783, 1.951391, 17.48035], [5.614534, 3.245007, 18.725477], [7.855053, 4.538757, 19.48855], [3.374066, 1.951228, 20.377689], [5.614447, 3.245057, 21.345914], [7.854928, 4.538829, 22.229298], [1.132801, 0.657908, 0.478503], [3.373283, 1.95168, 1.361887], [5.613664, 3.245509, 2.330112], [1.132676, 0.65798, 3.219251], [3.373195, 1.95173, 3.982324], [5.613946, 3.245346, 5.227451], [5.614208, 3.245195, 16.236951], [3.373164, 4.539063, 15.473301], [3.37325, 1.951699, 14.583852], [5.613972, 3.245331, 13.614098], [3.37338, 4.538938, 12.741907], [3.373524, 1.95154, 11.819066], [5.614205, 3.245197, 10.888735], [1.132989, 0.657799, 9.965894], [3.373757, 1.951406, 9.093703], [5.614479, 3.245039, 8.123949], [1.133206, 0.657674, 7.2345], [3.373521, 1.951542, 6.47085], [5.614463, 5.832362, 17.48035], [7.855214, 7.125979, 18.725477], [10.095733, 8.419729, 19.48855], [5.614745, 5.832199, 20.377689], [7.855127, 7.126029, 21.345914], [10.095608, 8.419801, 22.229298], [3.373481, 4.538879, 0.478503], [5.613963, 5.832651, 1.361887], [7.854344, 7.126481, 2.330112], [3.373356, 4.538952, 3.219251], [5.613875, 5.832702, 3.982324], [7.854626, 7.126318, 5.227451], [7.854888, 7.126167, 16.236951], [5.613844, 8.420034, 15.473301], [5.61393, 5.83267, 14.583852], [7.854652, 7.126303, 13.614098], [5.61406, 8.419909, 12.741907], [5.614204, 5.832512, 11.819066], [7.854885, 7.126169, 10.888735], [3.373669, 4.538771, 9.965894], [5.614437, 5.832377, 9.093703], [7.855159, 7.12601, 8.123949], [3.373886, 4.538646, 7.2345], [5.614201, 5.832514, 6.47085], [-1.107577, 1.951391, 17.48035], [1.133174, 3.245007, 18.725477], [3.373693, 4.538757, 19.48855], [-1.107294, 1.951228, 20.377689], [1.133087, 3.245057, 21.345914], [3.373568, 4.538829, 22.229298], [5.614161, 0.657908, 0.478503], [7.854642, 1.95168, 1.361887], [10.095024, 3.245509, 2.330112], [5.614036, 0.65798, 3.219251], [7.854555, 1.95173, 3.982324], [10.095306, 3.245346, 5.227451], [1.132848, 3.245195, 16.236951], [7.854524, 4.539063, 15.473301], [7.85461, 1.951699, 14.583852], [1.132612, 3.245331, 13.614098], [7.85474, 4.538938, 12.741907], [7.854884, 1.95154, 11.819066], [1.132845, 3.245197, 10.888735], [5.614349, 0.657799, 9.965894], [7.855117, 1.951406, 9.093703], [1.133119, 3.245039, 8.123949], [5.614566, 0.657674, 7.2345], [7.854881, 1.951542, 6.47085], [1.133103, 5.832362, 17.48035], [3.373854, 7.125979, 18.725477], [5.614373, 8.419729, 19.48855], [1.133386, 5.832199, 20.377689], [3.373767, 7.126029, 21.345914], [5.614248, 8.419801, 22.229298], [7.854841, 4.538879, 0.478503], [10.095322, 5.832651, 1.361887], [12.335704, 7.126481, 2.330112], [7.854716, 4.538952, 3.219251], [10.095235, 5.832702, 3.982324], [12.335986, 7.126318, 5.227451], [3.373528, 7.126167, 16.236951], [10.095204, 8.420034, 15.473301], [10.09529, 5.83267, 14.583852], [3.373292, 7.126303, 13.614098], [10.09542, 8.419909, 12.741907], [10.095564, 5.832512, 11.819066], [3.373525, 7.126169, 10.888735], [7.855029, 4.538771, 9.965894], [10.095797, 5.832377, 9.093703], [3.373799, 7.12601, 8.123949], [7.855245, 4.538646, 7.2345], [10.095561, 5.832514, 6.47085]]}, "relaxed_by_dft_angstrom": {"symbols": ["W", "W", "W", "W", "W", "W", "W", "W", "W", "W", "W", "W", "W", "W", "W", "W", "W", "W", "W", "W", "W", "W", "W", "W", "W", "W", "W", "W", "W", "W", "W", "W", "W", "W", "W", "W", "W", "W", "W", "W", "W", "W", "W", "W", "W", "W", "W", "W", "W", "W", "W", "W", "W", "W", "W", "W", "W", "W", "W", "W", "W", "W", "W", "W", "W", "W", "W", "W", "W", "W", "W", "W", "W", "W", "W", "W", "W", "W", "W", "W", "W", "W", "W", "W", "W", "W", "W", "W", "W", "W", "W", "W", "W", "W", "W", "W"], "cell": [[8.96272, 0.0, 0.0], [4.48136, 7.761943, 0.0], [-2.24068, 1.293657, 22.683283]], "positions": [[3.37345, 1.951583, 17.48807], [5.614173, 3.245215, 18.728719], [7.8549, 4.538845, 19.471028], [3.373553, 1.951524, 20.388191], [5.614162, 3.245222, 21.335154], [7.854886, 4.538853, 22.244527], [1.132843, 0.657884, 0.463274], [3.373567, 1.951516, 1.372647], [5.614177, 3.245213, 2.31961], [1.132829, 0.657892, 3.236773], [3.373556, 1.951522, 3.979082], [5.61428, 3.245154, 5.219731], [5.614155, 3.245226, 16.237531], [3.373458, 4.538893, 15.479676], [3.373469, 1.951572, 14.577424], [5.614112, 3.245251, 13.626086], [3.373487, 4.538876, 12.730171], [3.373558, 1.951521, 11.828872], [5.614171, 3.245217, 10.878929], [1.132883, 0.657861, 9.97763], [3.373617, 1.951486, 9.081715], [5.614261, 3.245165, 8.130377], [1.132911, 0.657844, 7.228125], [3.373575, 1.951511, 6.47027], [5.61413, 5.832555, 17.48807], [7.854853, 7.126187, 18.728719], [10.09558, 8.419817, 19.471028], [5.614233, 5.832495, 20.388191], [7.854842, 7.126193, 21.335154], [10.095566, 8.419825, 22.244527], [3.373523, 4.538855, 0.463274], [5.614247, 5.832487, 1.372647], [7.854857, 7.126185, 2.31961], [3.373509, 4.538863, 3.236773], [5.614236, 5.832494, 3.979082], [7.85496, 7.126125, 5.219731], [7.854835, 7.126198, 16.237531], [5.614138, 8.419864, 15.479676], [5.614149, 5.832544, 14.577424], [7.854792, 7.126222, 13.626086], [5.614167, 8.419848, 12.730171], [5.614238, 5.832492, 11.828872], [7.854851, 7.126188, 10.878929], [3.373563, 4.538832, 9.97763], [5.614297, 5.832458, 9.081715], [7.854941, 7.126136, 8.130377], [3.373591, 4.538816, 7.228125], [5.614255, 5.832483, 6.47027], [-1.10791, 1.951583, 17.48807], [1.132813, 3.245215, 18.728719], [3.37354, 4.538845, 19.471028], [-1.107807, 1.951524, 20.388191], [1.132802, 3.245222, 21.335154], [3.373526, 4.538853, 22.244527], [5.614203, 0.657884, 0.463274], [7.854927, 1.951516, 1.372647], [10.095537, 3.245213, 2.31961], [5.614189, 0.657892, 3.236773], [7.854916, 1.951522, 3.979082], [10.09564, 3.245154, 5.219731], [1.132795, 3.245226, 16.237531], [7.854818, 4.538893, 15.479676], [7.854829, 1.951572, 14.577424], [1.132752, 3.245251, 13.626086], [7.854847, 4.538876, 12.730171], [7.854918, 1.951521, 11.828872], [1.132811, 3.245217, 10.878929], [5.614243, 0.657861, 9.97763], [7.854977, 1.951486, 9.081715], [1.132901, 3.245165, 8.130377], [5.614271, 0.657844, 7.228125], [7.854935, 1.951511, 6.47027], [1.13277, 5.832555, 17.48807], [3.373493, 7.126187, 18.728719], [5.61422, 8.419817, 19.471028], [1.132873, 5.832495, 20.388191], [3.373482, 7.126193, 21.335154], [5.614206, 8.419825, 22.244527], [7.854883, 4.538855, 0.463274], [10.095607, 5.832487, 1.372647], [12.336217, 7.126185, 2.31961], [7.854869, 4.538863, 3.236773], [10.095596, 5.832494, 3.979082], [12.33632, 7.126125, 5.219731], [3.373475, 7.126198, 16.237531], [10.095498, 8.419864, 15.479676], [10.095509, 5.832544, 14.577424], [3.373432, 7.126222, 13.626086], [10.095527, 8.419848, 12.730171], [10.095598, 5.832492, 11.828872], [3.373491, 7.126188, 10.878929], [7.854923, 4.538832, 9.97763], [10.095657, 5.832458, 9.081715], [3.373581, 7.126136, 8.130377], [7.854951, 4.538816, 7.228125], [10.095615, 5.832483, 6.47027]]}}, {"cell": "Σ3(111) tilt boundary with one Se", "site": "interstitial, 9 neighbours at 2.33–2.84 Å and the next at 3.35", "energy_from_the_grain_eV": -1.786, "k_mesh": [5, 5, 2], "energy_eV": -1003595.0854886252, "stress_GPa": [[0.9418, -0.4651, 0.0273], [-0.4651, 1.4784, 0.0082], [0.0273, 0.0082, -2.9488]], "total_site_moment_bohr_magnetons": 0.0, "start_made_by": "relaxation in the learned potential PET-OMat", "start_angstrom": {"symbols": ["W", "W", "W", "W", "W", "W", "W", "W", "W", "W", "W", "W", "W", "W", "W", "W", "W", "W", "W", "W", "W", "W", "W", "W", "W", "W", "W", "W", "W", "W", "W", "W", "W", "W", "W", "W", "W", "W", "W", "W", "W", "W", "W", "W", "W", "W", "W", "W", "W", "W", "W", "W", "W", "W", "W", "W", "W", "W", "W", "W", "W", "W", "W", "W", "W", "W", "W", "W", "W", "W", "W", "W", "W", "W", "W", "W", "W", "W", "W", "W", "W", "W", "W", "W", "W", "W", "W", "W", "W", "W", "W", "W", "W", "W", "W", "W", "Se"], "cell": [[8.96272, 0.0, 0.0], [4.48136, 7.761943, 0.0], [-2.24068, 1.293657, 22.683283]], "positions": [[3.375766, 1.963548, 17.487435], [5.612469, 3.258256, 18.721571], [7.850345, 4.550284, 19.447618], [3.370645, 1.963222, 20.365227], [5.610813, 3.256945, 21.311069], [7.847314, 4.547667, 22.205837], [1.128609, 0.667613, 0.430254], [3.366603, 1.960685, 1.333134], [5.624018, 3.242787, 2.263339], [1.109988, 0.674801, 3.211216], [3.340152, 1.94258, 3.943713], [5.631773, 3.268543, 5.224733], [5.621422, 3.257911, 16.244653], [3.380196, 4.552161, 15.505331], [3.380118, 1.963847, 14.602449], [5.622456, 3.257282, 13.653012], [3.380626, 4.551786, 12.777915], [3.38013, 1.958008, 11.866536], [5.627566, 3.254531, 10.927958], [1.14041, 0.670434, 10.01819], [3.378384, 1.964125, 9.130309], [5.635705, 3.246618, 8.197829], [1.120605, 0.679457, 7.260125], [3.350409, 1.948617, 6.515115], [5.616847, 5.845175, 17.487848], [7.850026, 7.140008, 18.720431], [10.092678, 8.435035, 19.446172], [5.611518, 5.844194, 20.366168], [7.844248, 7.14119, 21.309789], [10.091454, 8.437266, 22.201823], [3.374933, 4.55299, 0.337867], [5.631664, 5.855634, 1.321842], [7.846759, 7.134658, 2.300549], [3.451781, 4.59753, 2.977668], [5.649471, 5.864865, 3.962423], [7.856123, 7.138894, 5.221905], [7.861333, 7.139815, 16.24271], [5.620725, 8.433621, 15.498842], [5.621498, 5.845769, 14.603824], [7.862, 7.139378, 13.648879], [5.622098, 8.433049, 12.760702], [5.62817, 5.849294, 11.870995], [7.864753, 7.140682, 10.912744], [3.386328, 4.555574, 10.108069], [5.643304, 5.858663, 9.142398], [7.857819, 7.137797, 8.157486], [3.467778, 4.603124, 7.493425], [5.660452, 5.869265, 6.494699], [-1.105503, 1.96404, 17.487302], [1.130585, 3.255025, 18.721511], [3.373049, 4.549844, 19.446153], [-1.110708, 1.963455, 20.366226], [1.128608, 3.249184, 21.309932], [3.37494, 4.546554, 22.201747], [5.604989, 0.665682, 0.432313], [7.843721, 1.958555, 1.340361], [10.073504, 3.245947, 2.25333], [5.573445, 0.647932, 3.215656], [7.769655, 1.914952, 3.961133], [9.750667, 3.055128, 5.215318], [1.137982, 3.258445, 16.244493], [7.861071, 4.552298, 15.498703], [7.862117, 1.964682, 14.600808], [1.138504, 3.257679, 13.651943], [7.862467, 4.552228, 12.760725], [7.86255, 1.964573, 11.864651], [1.135468, 3.25568, 10.922738], [5.615974, 0.668068, 10.016263], [7.855237, 1.961325, 9.122952], [1.123327, 3.249681, 8.203816], [5.582172, 0.650396, 7.257846], [7.777274, 1.917531, 6.498924], [1.134506, 5.84513, 17.482534], [3.373843, 7.139989, 18.71997], [5.611694, 8.432435, 19.451471], [1.129601, 5.844294, 20.343805], [3.377741, 7.142312, 21.305683], [5.612637, 8.432003, 22.218658], [7.849915, 4.55004, 0.430118], [10.088494, 5.842101, 1.333148], [12.327836, 7.15523, 2.262816], [7.847081, 4.530735, 3.211593], [10.060466, 5.827347, 3.943582], [12.358106, 7.146296, 5.223721], [3.379174, 7.141141, 16.243619], [10.101806, 8.433899, 15.498223], [10.101717, 5.845628, 14.601645], [3.380121, 7.14106, 13.652563], [10.102484, 8.432864, 12.761056], [10.096898, 5.848134, 11.866598], [3.380541, 7.146459, 10.927575], [7.861571, 4.553054, 10.018537], [10.100905, 5.844573, 9.130534], [3.377293, 7.158663, 8.197341], [7.858365, 4.533769, 7.260857], [10.072444, 5.829548, 6.516584], [2.909572, 4.28436, 5.231818]]}, "relaxed_by_dft_angstrom": {"symbols": ["W", "W", "W", "W", "W", "W", "W", "W", "W", "W", "W", "W", "W", "W", "W", "W", "W", "W", "W", "W", "W", "W", "W", "W", "W", "W", "W", "W", "W", "W", "W", "W", "W", "W", "W", "W", "W", "W", "W", "W", "W", "W", "W", "W", "W", "W", "W", "W", "W", "W", "W", "W", "W", "W", "W", "W", "W", "W", "W", "W", "W", "W", "W", "W", "W", "W", "W", "W", "W", "W", "W", "W", "W", "W", "W", "W", "W", "W", "W", "W", "W", "W", "W", "W", "W", "W", "W", "W", "W", "W", "W", "W", "W", "W", "W", "W", "Se"], "cell": [[8.96272, 0.0, 0.0], [4.48136, 7.761943, 0.0], [-2.24068, 1.293657, 22.683283]], "positions": [[3.374758, 1.962996, 17.485402], [5.612752, 3.257227, 18.720031], [7.850502, 4.548786, 19.442775], [3.372619, 1.963247, 20.355683], [5.613971, 3.257522, 21.311669], [7.851593, 4.549408, 22.196767], [1.129261, 0.667051, 0.428828], [3.368325, 1.965292, 1.323632], [5.629483, 3.24249, 2.257665], [1.116582, 0.675537, 3.20101], [3.350495, 1.931172, 3.9442], [5.601431, 3.264497, 5.226837], [5.620829, 3.256485, 16.247374], [3.379354, 4.551931, 15.514924], [3.378281, 1.96336, 14.610908], [5.620829, 3.25812, 13.655956], [3.378103, 4.551357, 12.788074], [3.377967, 1.958145, 11.869417], [5.625025, 3.254424, 10.934232], [1.135965, 0.667409, 10.021052], [3.373694, 1.968029, 9.140315], [5.634873, 3.243108, 8.202631], [1.121527, 0.676144, 7.266818], [3.353229, 1.932826, 6.513262], [5.616409, 5.844808, 17.488003], [7.849421, 7.139651, 18.710272], [10.095479, 8.433995, 19.442395], [5.613864, 5.844683, 20.358744], [7.847797, 7.140472, 21.304433], [10.093769, 8.437124, 22.193225], [3.376239, 4.553123, 0.341244], [5.625206, 5.851052, 1.320693], [7.853043, 7.137349, 2.283], [3.438491, 4.588642, 2.961765], [5.654762, 5.868063, 3.964125], [7.847426, 7.133296, 5.226466], [7.861676, 7.139276, 16.240069], [5.619009, 8.433033, 15.508802], [5.621746, 5.846974, 14.611298], [7.859468, 7.13943, 13.65227], [5.620418, 8.432807, 12.767723], [5.623681, 5.848114, 11.870235], [7.861122, 7.139988, 10.920137], [3.382066, 4.553906, 10.107952], [5.631043, 5.852506, 9.142902], [7.857107, 7.138062, 8.175278], [3.444863, 4.590421, 7.500132], [5.657285, 5.868094, 6.493985], [-1.1066, 1.963797, 17.485553], [1.131092, 3.252577, 18.713224], [3.374694, 4.550213, 19.442996], [-1.10881, 1.963699, 20.358303], [1.130936, 3.250567, 21.305799], [3.376791, 4.547265, 22.193306], [5.607315, 0.666066, 0.430067], [7.843953, 1.957691, 1.3339], [10.068592, 3.241897, 2.252177], [5.581854, 0.651414, 3.200918], [7.789004, 1.92569, 3.96805], [9.797859, 3.084637, 5.220178], [1.136775, 3.258625, 16.24408], [7.859732, 4.551709, 15.507653], [7.86103, 1.965222, 14.606241], [1.136144, 3.257049, 13.65476], [7.860209, 4.552998, 12.767412], [7.860737, 1.965282, 11.8643], [1.132922, 3.255586, 10.931244], [5.61172, 0.666814, 10.019058], [7.850266, 1.959188, 9.131583], [1.111828, 3.243405, 8.207188], [5.585521, 0.651669, 7.266896], [7.792877, 1.926455, 6.495545], [1.134299, 5.845367, 17.480766], [3.377212, 7.140522, 18.712338], [5.613456, 8.431958, 19.444229], [1.130162, 5.843906, 20.330781], [3.37731, 7.140762, 21.30445], [5.613715, 8.431998, 22.207401], [7.85038, 4.549932, 0.428645], [10.094088, 5.839669, 1.323377], [12.330967, 7.159283, 2.257735], [7.851621, 4.534202, 3.201117], [10.056297, 5.840994, 3.944161], [12.337011, 7.123075, 5.226661], [3.376309, 7.140553, 16.24241], [10.100259, 8.433314, 15.503849], [10.099544, 5.845843, 14.609205], [3.379308, 7.140854, 13.654196], [10.100234, 8.433056, 12.769314], [10.09451, 5.848377, 11.869338], [3.377993, 7.146182, 10.933941], [7.855773, 4.552121, 10.02112], [10.100898, 5.839848, 9.14006], [3.373121, 7.160782, 8.202652], [7.855701, 4.535558, 7.266815], [10.059573, 5.840119, 6.513192], [2.967165, 4.315904, 5.229923]]}}, {"cell": "Σ3(111) tilt boundary with one Se", "site": "in place of one W, 0.2 Å from site 1, with like sites only 2.49 Å apart, 11 neighbours at 2.42–3.11 Å and the next at 4.14", "energy_from_the_grain_eV": -1.621, "k_mesh": [5, 5, 2], "energy_eV": -993197.7640081026, "stress_GPa": [[3.1464, -0.0038, 0.0141], [-0.0038, 3.2697, 0.205], [0.0141, 0.205, 1.2609]], "total_site_moment_bohr_magnetons": 0.0, "start_made_by": "relaxation in the learned potential PET-OMat", "start_angstrom": {"symbols": ["W", "W", "W", "W", "W", "W", "W", "W", "W", "W", "W", "W", "W", "W", "W", "W", "W", "W", "W", "W", "W", "W", "W", "W", "W", "W", "W", "W", "W", "W", "W", "W", "W", "W", "W", "W", "W", "W", "W", "W", "W", "W", "W", "W", "W", "W", "W", "Se", "W", "W", "W", "W", "W", "W", "W", "W", "W", "W", "W", "W", "W", "W", "W", "W", "W", "W", "W", "W", "W", "W", "W", "W", "W", "W", "W", "W", "W", "W", "W", "W", "W", "W", "W", "W", "W", "W", "W", "W", "W", "W", "W", "W", "W", "W", "W", "W"], "cell": [[8.96272, 0.0, 0.0], [4.48136, 7.761943, 0.0], [-2.24068, 1.293657, 22.683283]], "positions": [[3.375063, 1.957184, 17.492349], [5.616873, 3.264516, 18.736126], [7.856839, 4.558709, 19.482308], [3.375349, 1.971595, 20.399844], [5.616166, 3.266002, 21.346596], [7.856288, 4.559314, 22.259303], [1.134332, 0.675967, 0.481297], [3.372571, 1.973813, 1.385863], [5.615768, 3.281297, 2.335714], [1.134251, 0.662699, 3.276318], [3.38449, 1.968393, 3.988002], [5.616242, 3.191042, 5.183918], [5.614252, 3.238878, 16.240732], [3.373602, 4.532066, 15.478323], [3.373716, 1.942747, 14.575738], [5.614326, 3.237856, 13.622415], [3.374457, 4.52951, 12.724257], [3.375007, 1.940379, 11.822223], [5.614579, 3.237279, 10.876104], [1.133343, 0.642624, 9.959962], [3.37262, 1.940712, 9.083661], [5.614656, 3.209983, 8.123935], [1.13316, 0.646636, 7.204527], [3.362382, 1.948003, 6.479458], [5.615604, 5.83825, 17.49369], [7.857112, 7.14477, 18.735971], [10.097959, 8.439354, 19.482457], [5.615396, 5.85296, 20.403478], [7.856442, 7.146077, 21.346517], [10.099753, 8.438816, 22.260552], [3.37737, 4.560815, 0.481405], [5.615472, 5.854409, 1.417043], [7.84457, 7.141209, 2.334279], [3.389884, 4.569145, 3.273513], [5.61643, 5.860742, 4.12637], [7.920713, 7.168703, 5.181547], [7.855069, 7.120128, 16.240671], [5.614202, 8.412876, 15.478336], [5.614263, 5.82396, 14.577388], [7.853599, 7.116438, 13.62234], [5.614408, 8.409396, 12.723862], [5.614613, 5.82221, 11.814096], [7.852928, 7.114062, 10.875893], [3.376454, 4.529707, 9.96139], [5.61421, 5.823848, 9.048785], [7.87511, 7.128331, 8.121151], [3.365618, 4.52472, 7.212071], [5.613963, 5.775789, 6.551604], [-1.106222, 1.956949, 17.492902], [1.134635, 3.264508, 18.735863], [3.375379, 4.55924, 19.482475], [-1.105964, 1.970783, 20.403461], [1.133839, 3.266033, 21.346556], [3.37502, 4.562327, 22.260861], [5.615799, 0.678681, 0.472774], [7.85868, 1.973866, 1.385885], [10.096874, 3.265796, 2.34067], [5.615707, 0.678033, 3.233897], [7.847058, 1.968063, 3.988203], [10.096557, 3.250685, 5.205646], [1.132949, 3.23899, 16.2406], [7.854976, 4.531937, 15.478208], [7.854933, 1.942652, 14.575839], [1.132914, 3.23608, 13.622925], [7.85453, 4.529508, 12.724296], [7.85396, 1.940425, 11.822211], [1.13312, 3.234327, 10.870078], [5.61451, 0.646871, 9.956935], [7.856814, 1.94074, 9.083829], [1.133349, 3.229326, 8.124257], [5.614806, 0.649628, 7.216085], [7.86671, 1.948003, 6.479719], [1.13463, 5.838174, 17.492887], [3.375799, 7.14524, 18.737769], [5.615615, 8.439446, 19.482411], [1.135379, 5.852918, 20.403351], [3.375013, 7.146556, 21.353069], [5.613202, 8.43885, 22.260665], [7.853678, 4.560936, 0.481451], [10.096879, 5.850588, 1.38531], [12.349576, 7.141075, 2.33392], [7.840865, 4.569092, 3.27346], [10.097404, 5.85992, 3.988062], [12.275585, 7.167369, 5.180288], [3.373549, 7.120084, 16.241629], [10.095797, 8.412844, 15.478739], [10.095745, 5.823952, 14.575832], [3.375165, 7.116337, 13.6227], [10.095939, 8.410139, 12.725852], [10.095913, 5.823531, 11.822521], [3.376069, 7.114128, 10.876048], [7.852627, 4.530036, 9.960842], [10.096034, 5.821293, 9.084131], [3.353891, 7.127961, 8.121632], [7.86184, 4.525678, 7.212993], [10.095622, 5.810657, 6.480149]]}, "relaxed_by_dft_angstrom": {"symbols": ["W", "W", "W", "W", "W", "W", "W", "W", "W", "W", "W", "W", "W", "W", "W", "W", "W", "W", "W", "W", "W", "W", "W", "W", "W", "W", "W", "W", "W", "W", "W", "W", "W", "W", "W", "W", "W", "W", "W", "W", "W", "W", "W", "W", "W", "W", "W", "Se", "W", "W", "W", "W", "W", "W", "W", "W", "W", "W", "W", "W", "W", "W", "W", "W", "W", "W", "W", "W", "W", "W", "W", "W", "W", "W", "W", "W", "W", "W", "W", "W", "W", "W", "W", "W", "W", "W", "W", "W", "W", "W", "W", "W", "W", "W", "W", "W"], "cell": [[8.96272, 0.0, 0.0], [4.48136, 7.761943, 0.0], [-2.24068, 1.293657, 22.683283]], "positions": [[3.375144, 1.958086, 17.495035], [5.617171, 3.269061, 18.73501], [7.856421, 4.562243, 19.486671], [3.375275, 1.977241, 20.399509], [5.614956, 3.270228, 21.345948], [7.856801, 4.565924, 22.255352], [1.135212, 0.684184, 0.479097], [3.370682, 1.981904, 1.379904], [5.616722, 3.300737, 2.330975], [1.135276, 0.68265, 3.284286], [3.393175, 1.978401, 3.979937], [5.615254, 3.179946, 5.173067], [5.614225, 3.233884, 16.240701], [3.372582, 4.528855, 15.475173], [3.373928, 1.939762, 14.575475], [5.614654, 3.238563, 13.619335], [3.373522, 4.52571, 12.728535], [3.374613, 1.937599, 11.82278], [5.614185, 3.232475, 10.877415], [1.13287, 0.639456, 9.958433], [3.375601, 1.931245, 9.084938], [5.614104, 3.20013, 8.112727], [1.132752, 0.625176, 7.205971], [3.35038, 1.942422, 6.470526], [5.614991, 5.839639, 17.488508], [7.856305, 7.148575, 18.734609], [10.098534, 8.442404, 19.484093], [5.614444, 5.85866, 20.400987], [7.856927, 7.152831, 21.345986], [10.101896, 8.444059, 22.259775], [3.377917, 4.567857, 0.479917], [5.616587, 5.864279, 1.420804], [7.838666, 7.147273, 2.328428], [3.383509, 4.574795, 3.272955], [5.617895, 5.879932, 4.171993], [7.939333, 7.180667, 5.166078], [7.857192, 7.117753, 16.240332], [5.614575, 8.411552, 15.476303], [5.6143, 5.821654, 14.577928], [7.851157, 7.112753, 13.61926], [5.614462, 8.408074, 12.726371], [5.614486, 5.818882, 11.818216], [7.853879, 7.109601, 10.87759], [3.372586, 4.523864, 9.962923], [5.614157, 5.819408, 9.089695], [7.876952, 7.123641, 8.109616], [3.359651, 4.514298, 7.226729], [5.607608, 5.696875, 6.582528], [-1.107544, 1.957678, 17.492907], [1.133476, 3.268668, 18.733214], [3.375545, 4.564019, 19.483081], [-1.105769, 1.975588, 20.402293], [1.135936, 3.270405, 21.345116], [3.375686, 4.5712, 22.260584], [5.616148, 0.686381, 0.472772], [7.862116, 1.981901, 1.380084], [10.097766, 3.274964, 2.333836], [5.616475, 0.687051, 3.204808], [7.839898, 1.977707, 3.979609], [10.096925, 3.253752, 5.242147], [1.133507, 3.235704, 16.237592], [7.856478, 4.528865, 15.475623], [7.855038, 1.939501, 14.574831], [1.132791, 3.233856, 13.619591], [7.855194, 4.525818, 12.72854], [7.854066, 1.937916, 11.822415], [1.132763, 3.229815, 10.870118], [5.614167, 0.642629, 9.955963], [7.852508, 1.93114, 9.084831], [1.131751, 3.214554, 8.142996], [5.614242, 0.643551, 7.227732], [7.877771, 1.942821, 6.47015], [1.134125, 5.840345, 17.49301], [3.375529, 7.150206, 18.733956], [5.614757, 8.442209, 19.484182], [1.136356, 5.858442, 20.401753], [3.375265, 7.151226, 21.357385], [5.611906, 8.443887, 22.259388], [7.854848, 4.568106, 0.479656], [10.097701, 5.855422, 1.379158], [12.357595, 7.147243, 2.328666], [7.849902, 4.574739, 3.273816], [10.098555, 5.874967, 3.980455], [12.255877, 7.179474, 5.16685], [3.372077, 7.117186, 16.240157], [10.095976, 8.410717, 15.471214], [10.095957, 5.821565, 14.57468], [3.377685, 7.113077, 13.617799], [10.095619, 8.407215, 12.726252], [10.095534, 5.820109, 11.822389], [3.374632, 7.109543, 10.877866], [7.855616, 4.524005, 9.962295], [10.095529, 5.820201, 9.085425], [3.351371, 7.123558, 8.10962], [7.866434, 4.515441, 7.225718], [10.094927, 5.794599, 6.472318]]}}, {"cell": "Σ3(111) tilt boundary with one Se", "site": "in place of one W, 0.0 Å from site 2, 13 neighbours at 2.67–3.33 Å and the next at 3.98", "energy_from_the_grain_eV": -1.356, "k_mesh": [5, 5, 2], "energy_eV": -993197.503611788, "stress_GPa": [[3.127, 0.0066, 0.0042], [0.0066, 3.1346, -0.0024], [0.0042, -0.0024, 0.4931]], "total_site_moment_bohr_magnetons": 0.0, "start_made_by": "relaxation in the learned potential PET-OMat", "start_angstrom": {"symbols": ["W", "W", "W", "W", "W", "W", "W", "W", "W", "W", "W", "W", "W", "W", "W", "W", "W", "W", "W", "W", "W", "W", "W", "W", "W", "W", "W", "W", "W", "W", "W", "W", "W", "W", "W", "W", "W", "W", "W", "W", "W", "W", "W", "W", "W", "W", "W", "W", "W", "W", "W", "W", "W", "W", "W", "W", "W", "W", "W", "W", "W", "W", "W", "W", "W", "W", "W", "W", "W", "W", "Se", "W", "W", "W", "W", "W", "W", "W", "W", "W", "W", "W", "W", "W", "W", "W", "W", "W", "W", "W", "W", "W", "W", "W", "W", "W"], "cell": [[8.96272, 0.0, 0.0], [4.48136, 7.761943, 0.0], [-2.24068, 1.293657, 22.683283]], "positions": [[3.374866, 1.955206, 17.49645], [5.615412, 3.249167, 18.738763], [7.855717, 4.542814, 19.480313], [3.374802, 1.955245, 20.397296], [5.615021, 3.249049, 21.344819], [7.856087, 4.5426, 22.254534], [1.134135, 0.662571, 0.470907], [3.37412, 1.955638, 1.382355], [5.615533, 3.244691, 2.32989], [1.134008, 0.66519, 3.236642], [3.366493, 1.96004, 4.000082], [5.615249, 3.308719, 5.205474], [5.6148, 3.2495, 16.247506], [3.374513, 4.543075, 15.489814], [3.377282, 1.953811, 14.588797], [5.615125, 3.248306, 13.633647], [3.37297, 4.541687, 12.741154], [3.371869, 1.956938, 11.848097], [5.615223, 3.250853, 10.885972], [1.133493, 0.664472, 9.997539], [3.375164, 1.955034, 9.115543], [5.614954, 3.261709, 8.150999], [1.133062, 0.667095, 7.239723], [3.389723, 1.946629, 6.507148], [5.615684, 5.836099, 17.496105], [7.855895, 7.129799, 18.738763], [10.096454, 8.423753, 19.480091], [5.615553, 5.836174, 20.397806], [7.855803, 7.130197, 21.344819], [10.096402, 8.423783, 22.253392], [3.373956, 4.542054, 0.470907], [5.615277, 5.836334, 1.37766], [7.859833, 7.131933, 2.32989], [3.371624, 4.540855, 3.236642], [5.61574, 5.836067, 3.986079], [7.804241, 7.100165, 5.205474], [7.855302, 7.130163, 16.247506], [5.61489, 8.423521, 15.489814], [5.61523, 5.836361, 14.585994], [7.856499, 7.130479, 13.633647], [5.61532, 8.425552, 12.741154], [5.615291, 5.836325, 11.834085], [7.854341, 7.129121, 10.885972], [3.371989, 4.541659, 9.997539], [5.61543, 5.836245, 9.083394], [7.844806, 7.123926, 8.150999], [3.3695, 4.540721, 7.239723], [5.614959, 5.836517, 6.475986], [-1.106282, 1.955244, 17.496297], [1.133854, 3.249054, 18.73882], [3.374467, 4.542813, 19.480027], [-1.106691, 1.955401, 20.397776], [1.133889, 3.249036, 21.344594], [3.374762, 4.542238, 22.25331], [5.615405, 0.661631, 0.470861], [7.856578, 1.955512, 1.382826], [10.096893, 3.248871, 2.33742], [5.615491, 0.661582, 3.233759], [7.865771, 1.960048, 4.001064], [10.095906, 3.249441, 5.226026], [1.13346, 3.249283, 16.247742], [7.855194, 4.543117, 15.489952], [7.853241, 1.953924, 14.588703], [1.133813, 3.24908, 13.637637], [7.857612, 4.541721, 12.741191], [7.858745, 1.956822, 11.848112], [1.133646, 3.249176, 10.875361], [5.614909, 0.661917, 9.992962], [7.853585, 1.954615, 9.114985], [1.133228, 3.249418, 8.117232], [5.610459, 0.664485, 6.688532], [7.837809, 1.945049, 6.507127], [1.134259, 5.835975, 17.496297], [3.374744, 7.129906, 18.737985], [5.615093, 8.423691, 19.480027], [1.13392, 5.836252, 20.397776], [3.374452, 7.130074, 21.342534], [5.615739, 8.423723, 22.25331], [7.856986, 4.542082, 0.470978], [10.096818, 5.835721, 1.382826], [12.333973, 7.131922, 2.329879], [7.858882, 4.540987, 3.236239], [10.097486, 5.825492, 4.001064], [12.390249, 7.09943, 5.206617], [3.37431, 7.130156, 16.246957], [10.096169, 8.423918, 15.493012], [10.096524, 5.839405, 14.588703], [3.373719, 7.130498, 13.633256], [10.09669, 8.423617, 12.72252], [10.096768, 5.833189, 11.848112], [3.376007, 7.129177, 10.885655], [7.85794, 4.541531, 9.997912], [10.096097, 5.83876, 9.114985], [3.3852, 7.123869, 8.150408], [7.860335, 4.540148, 7.23979], [10.096495, 5.857207, 6.507127]]}, "relaxed_by_dft_angstrom": {"symbols": ["W", "W", "W", "W", "W", "W", "W", "W", "W", "W", "W", "W", "W", "W", "W", "W", "W", "W", "W", "W", "W", "W", "W", "W", "W", "W", "W", "W", "W", "W", "W", "W", "W", "W", "W", "W", "W", "W", "W", "W", "W", "W", "W", "W", "W", "W", "W", "W", "W", "W", "W", "W", "W", "W", "W", "W", "W", "W", "W", "W", "W", "W", "W", "W", "W", "W", "W", "W", "W", "W", "Se", "W", "W", "W", "W", "W", "W", "W", "W", "W", "W", "W", "W", "W", "W", "W", "W", "W", "W", "W", "W", "W", "W", "W", "W", "W"], "cell": [[8.96272, 0.0, 0.0], [4.48136, 7.761943, 0.0], [-2.24068, 1.293657, 22.683283]], "positions": [[3.372552, 1.956543, 17.493825], [5.61593, 3.244672, 18.733667], [7.855785, 4.542776, 19.472354], [3.374147, 1.955622, 20.391083], [5.615025, 3.248466, 21.3389], [7.855699, 4.542825, 22.243394], [1.135053, 0.668016, 0.466444], [3.376746, 1.954121, 1.371893], [5.616041, 3.246419, 2.314166], [1.134615, 0.665688, 3.218714], [3.385932, 1.948818, 3.996566], [5.615453, 3.304823, 5.188834], [5.615146, 3.256453, 16.246102], [3.374138, 4.542904, 15.487098], [3.380119, 1.952174, 14.587497], [5.614728, 3.249293, 13.634013], [3.369899, 4.540434, 12.741241], [3.373231, 1.956151, 11.842508], [5.61477, 3.254287, 10.889685], [1.133327, 0.669002, 9.993436], [3.367251, 1.959603, 9.105953], [5.61422, 3.291223, 8.148297], [1.132595, 0.666567, 7.241876], [3.378498, 1.95311, 6.489352], [5.616224, 5.835787, 17.476919], [7.860048, 7.131599, 18.733667], [10.097239, 8.4233, 19.473668], [5.61655, 5.835598, 20.381978], [7.85631, 7.130485, 21.3389], [10.098365, 8.42265, 22.2407], [3.369699, 4.538537, 0.466444], [5.615488, 5.836212, 1.367527], [7.85859, 7.130629, 2.314166], [3.371496, 4.54008, 3.218714], [5.615663, 5.836111, 3.980069], [7.807718, 7.101937, 5.188834], [7.849453, 7.126387, 16.246102], [5.614851, 8.423932, 15.487098], [5.614289, 5.836904, 14.577633], [7.855445, 7.130329, 13.634013], [5.61487, 8.428838, 12.741241], [5.614933, 5.836532, 11.833696], [7.851141, 7.127795, 10.889685], [3.367983, 4.539539, 9.993436], [5.615004, 5.836491, 9.091392], [7.818879, 7.109804, 8.148297], [3.369725, 4.54139, 7.241876], [5.61566, 5.836112, 6.46506], [-1.104367, 1.957435, 17.488714], [1.134203, 3.248854, 18.72767], [3.375671, 4.54302, 19.46813], [-1.105321, 1.956645, 20.387303], [1.135111, 3.24833, 21.335125], [3.375835, 4.544279, 22.239824], [5.615187, 0.661757, 0.468491], [7.854943, 1.95386, 1.372914], [10.09706, 3.248775, 2.351279], [5.615629, 0.661501, 3.219512], [7.845358, 1.948604, 3.998445], [10.095365, 3.249753, 5.278575], [1.133241, 3.249409, 16.238111], [7.855488, 4.542947, 15.485822], [7.849433, 1.951608, 14.587514], [1.133511, 3.249254, 13.629024], [7.859746, 4.540489, 12.74105], [7.856408, 1.956135, 11.842805], [1.133284, 3.249384, 10.868905], [5.614799, 0.661981, 9.989605], [7.861647, 1.958954, 9.106031], [1.132669, 3.24974, 8.12021], [5.609065, 0.665291, 7.20176], [7.846439, 1.950088, 6.490828], [1.13332, 5.833221, 17.488714], [3.371296, 7.131896, 18.73633], [5.615516, 8.422546, 19.46813], [1.133527, 5.834443, 20.387303], [3.375193, 7.129646, 21.340523], [5.614508, 8.421775, 22.239824], [7.861797, 4.539305, 0.466249], [10.09743, 5.837963, 1.372914], [12.33578, 7.130878, 2.313562], [7.859988, 4.540349, 3.21767], [10.09719, 5.848891, 3.998445], [12.387483, 7.101028, 5.188885], [3.380201, 7.126755, 16.24888], [10.096041, 8.423992, 15.50485], [10.096626, 5.84386, 14.587514], [3.374253, 7.130189, 13.63473], [10.096231, 8.423882, 12.729133], [10.096193, 5.835556, 11.842805], [3.378441, 7.127771, 10.89024], [7.861542, 4.539452, 9.993027], [10.096371, 5.82961, 9.106031], [3.412053, 7.108365, 8.14904], [7.859891, 4.540405, 7.241899], [10.096445, 5.847213, 6.490828]]}}, {"cell": "clean Σ5(310) tilt boundary", "k_mesh": [4, 3, 2], "energy_eV": -1122879.6833611936, "stress_GPa": [[5.3505, -0.0, -0.0], [-0.0, 3.3657, -0.0], [-0.0, -0.0, 0.2856]], "total_site_moment_bohr_magnetons": 0.0, "start_made_by": "relaxation in the learned potential PET-OMat", "start_angstrom": {"symbols": ["W", "W", "W", "W", "W", "W", "W", "W", "W", "W", "W", "W", "W", "W", "W", "W", "W", "W", "W", "W", "W", "W", "W", "W", "W", "W", "W", "W", "W", "W", "W", "W", "W", "W", "W", "W", "W", "W", "W", "W", "W", "W", "W", "W", "W", "W", "W", "W", "W", "W", "W", "W", "W", "W", "W", "W", "W", "W", "W", "W", "W", "W", "W", "W", "W", "W", "W", "W", "W", "W", "W", "W", "W", "W", "W", "W", "W", "W", "W", "W", "W", "W", "W", "W", "W", "W", "W", "W", "W", "W", "W", "W", "W", "W", "W", "W", "W", "W", "W", "W", "W", "W", "W", "W", "W", "W", "W", "W"], "cell": [[9.5064, 0.0, 0.0], [0.0, 10.020625, -0.0], [0.0, 0.0, 18.675206]], "positions": [[2.373036, 4.049415, 14.532093], [3.667235, 2.016267, 15.774028], [3.725442, 5.015273, 16.673245], [2.123932, 3.023642, 17.701114], [0.545757, 0.999343, 0.038928], [3.714557, 4.023416, 1.012449], [2.123932, 1.999118, 2.02547], [2.141042, 5.017799, 3.053339], [3.667235, 3.006492, 3.952556], [1.078836, 2.016267, 13.290159], [2.605029, 0.00496, 12.390942], [2.622139, 3.023642, 11.363073], [1.031514, 0.999343, 10.350052], [8.953514, 9.033728, 9.376531], [2.622139, 1.999118, 8.363511], [1.020629, 0.007487, 7.335642], [1.078836, 3.006492, 6.436425], [2.373036, 0.973344, 5.19449], [3.957436, 9.059728, 14.532093], [5.251635, 7.02658, 15.774028], [5.309842, 0.00496, 16.673245], [3.708332, 8.033954, 17.701114], [2.130157, 6.009656, 0.038928], [5.298957, 9.033728, 1.012449], [3.708332, 7.00943, 2.02547], [3.725442, 0.007487, 3.053339], [5.251635, 8.016805, 3.952556], [2.663236, 7.02658, 13.290159], [4.189429, 5.015273, 12.390942], [4.206539, 8.033954, 11.363073], [2.615914, 6.009656, 10.350052], [1.031514, 4.023416, 9.376531], [4.206539, 7.00943, 8.363511], [2.605029, 5.017799, 7.335642], [2.663236, 8.016805, 6.436425], [3.957436, 5.983657, 5.19449], [5.541836, 4.049415, 14.532093], [6.836035, 2.016267, 15.774028], [6.894242, 5.015273, 16.673245], [5.292732, 3.023642, 17.701114], [3.714557, 0.999343, 0.038928], [6.883357, 4.023416, 1.012449], [5.292732, 1.999118, 2.02547], [5.309842, 5.017799, 3.053339], [6.836035, 3.006492, 3.952556], [4.247636, 2.016267, 13.290159], [5.773829, 0.00496, 12.390942], [5.790939, 3.023642, 11.363073], [4.200314, 0.999343, 10.350052], [2.615914, 9.033728, 9.376531], [5.790939, 1.999118, 8.363511], [4.189429, 0.007487, 7.335642], [4.247636, 3.006492, 6.436425], [5.541836, 0.973344, 5.19449], [7.126236, 9.059728, 14.532093], [8.420435, 7.02658, 15.774028], [8.478642, 0.00496, 16.673245], [6.877132, 8.033954, 17.701114], [5.298957, 6.009656, 0.038928], [8.467757, 9.033728, 1.012449], [6.877132, 7.00943, 2.02547], [6.894242, 0.007487, 3.053339], [8.420435, 8.016805, 3.952556], [5.832036, 7.02658, 13.290159], [7.358229, 5.015273, 12.390942], [7.375339, 8.033954, 11.363073], [5.784714, 6.009656, 10.350052], [4.200314, 4.023416, 9.376531], [7.375339, 7.00943, 8.363511], [5.773829, 5.017799, 7.335642], [5.832036, 8.016805, 6.436425], [7.126236, 5.983657, 5.19449], [8.710636, 4.049415, 14.532093], [0.498435, 2.016267, 15.774028], [0.556642, 5.015273, 16.673245], [8.461532, 3.023642, 17.701114], [6.883357, 0.999343, 0.038928], [0.545757, 4.023416, 1.012449], [8.461532, 1.999118, 2.02547], [8.478642, 5.017799, 3.053339], [0.498435, 3.006492, 3.952556], [7.416436, 2.016267, 13.290159], [8.942629, 0.00496, 12.390942], [8.959739, 3.023642, 11.363073], [7.369114, 0.999343, 10.350052], [5.784714, 9.033728, 9.376531], [8.959739, 1.999118, 8.363511], [7.358229, 0.007487, 7.335642], [7.416436, 3.006492, 6.436425], [8.710636, 0.973344, 5.19449], [0.788636, 9.059728, 14.532093], [2.082835, 7.02658, 15.774028], [2.141042, 0.00496, 16.673245], [0.539532, 8.033954, 17.701114], [8.467757, 6.009656, 0.038928], [2.130157, 9.033728, 1.012449], [0.539532, 7.00943, 2.02547], [0.556642, 0.007487, 3.053339], [2.082835, 8.016805, 3.952556], [9.000836, 7.02658, 13.290159], [1.020629, 5.015273, 12.390942], [1.037739, 8.033954, 11.363073], [8.953514, 6.009656, 10.350052], [7.369114, 4.023416, 9.376531], [1.037739, 7.00943, 8.363511], [8.942629, 5.017799, 7.335642], [9.000836, 8.016805, 6.436425], [0.788636, 5.983657, 5.19449]]}, "relaxed_by_dft_angstrom": {"symbols": ["W", "W", "W", "W", "W", "W", "W", "W", "W", "W", "W", "W", "W", "W", "W", "W", "W", "W", "W", "W", "W", "W", "W", "W", "W", "W", "W", "W", "W", "W", "W", "W", "W", "W", "W", "W", "W", "W", "W", "W", "W", "W", "W", "W", "W", "W", "W", "W", "W", "W", "W", "W", "W", "W", "W", "W", "W", "W", "W", "W", "W", "W", "W", "W", "W", "W", "W", "W", "W", "W", "W", "W", "W", "W", "W", "W", "W", "W", "W", "W", "W", "W", "W", "W", "W", "W", "W", "W", "W", "W", "W", "W", "W", "W", "W", "W", "W", "W", "W", "W", "W", "W", "W", "W", "W", "W", "W", "W"], "cell": [[9.5064, 0.0, 0.0], [0.0, 10.020625, 0.0], [0.0, 0.0, 18.675206]], "positions": [[2.373036, 4.037517, 14.532093], [3.594431, 2.003115, 15.765223], [3.662428, 5.007804, 16.67887], [2.076861, 3.022158, 17.704202], [0.490946, 1.002311, 0.036377], [3.659746, 4.020448, 1.015001], [2.076861, 2.000601, 2.022382], [2.078028, 5.025268, 3.047714], [3.594431, 3.019645, 3.961361], [1.15164, 2.003115, 13.298964], [2.668043, -0.002508, 12.385317], [2.66921, 3.022158, 11.359985], [1.086325, 1.002311, 10.352604], [9.008325, 9.030761, 9.37398], [2.66921, 2.000601, 8.366599], [1.083643, 0.014955, 7.341267], [1.15164, 3.019645, 6.42762], [2.373036, 0.985242, 5.19449], [3.957436, 9.047829, 14.532093], [5.178831, 7.013427, 15.765223], [5.246828, -0.002508, 16.67887], [3.661261, 8.032471, 17.704202], [2.075346, 6.012623, 0.036377], [5.244146, 9.030761, 1.015001], [3.661261, 7.010914, 2.022382], [3.662428, 0.014955, 3.047714], [5.178831, 8.029957, 3.961361], [2.73604, 7.013427, 13.298964], [4.252443, 5.007804, 12.385317], [4.25361, 8.032471, 11.359985], [2.670725, 6.012623, 10.352604], [1.086325, 4.020448, 9.37398], [4.25361, 7.010914, 8.366599], [2.668043, 5.025268, 7.341267], [2.73604, 8.029957, 6.42762], [3.957436, 5.995555, 5.19449], [5.541836, 4.037517, 14.532093], [6.763231, 2.003115, 15.765223], [6.831228, 5.007804, 16.67887], [5.245661, 3.022158, 17.704202], [3.659746, 1.002311, 0.036377], [6.828546, 4.020448, 1.015001], [5.245661, 2.000601, 2.022382], [5.246828, 5.025268, 3.047714], [6.763231, 3.019645, 3.961361], [4.32044, 2.003115, 13.298964], [5.836843, -0.002508, 12.385317], [5.83801, 3.022158, 11.359985], [4.255125, 1.002311, 10.352604], [2.670725, 9.030761, 9.37398], [5.83801, 2.000601, 8.366599], [4.252443, 0.014955, 7.341267], [4.32044, 3.019645, 6.42762], [5.541836, 0.985242, 5.19449], [7.126236, 9.047829, 14.532093], [8.347631, 7.013427, 15.765223], [8.415628, -0.002508, 16.67887], [6.830061, 8.032471, 17.704202], [5.244146, 6.012623, 0.036377], [8.412946, 9.030761, 1.015001], [6.830061, 7.010914, 2.022382], [6.831228, 0.014955, 3.047714], [8.347631, 8.029957, 3.961361], [5.90484, 7.013427, 13.298964], [7.421243, 5.007804, 12.385317], [7.42241, 8.032471, 11.359985], [5.839525, 6.012623, 10.352604], [4.255125, 4.020448, 9.37398], [7.42241, 7.010914, 8.366599], [5.836843, 5.025268, 7.341267], [5.90484, 8.029957, 6.42762], [7.126236, 5.995555, 5.19449], [8.710636, 4.037517, 14.532093], [0.425631, 2.003115, 15.765223], [0.493628, 5.007804, 16.67887], [8.414461, 3.022158, 17.704202], [6.828546, 1.002311, 0.036377], [0.490946, 4.020448, 1.015001], [8.414461, 2.000601, 2.022382], [8.415628, 5.025268, 3.047714], [0.425631, 3.019645, 3.961361], [7.48924, 2.003115, 13.298964], [9.005643, -0.002508, 12.385317], [9.00681, 3.022158, 11.359985], [7.423925, 1.002311, 10.352604], [5.839525, 9.030761, 9.37398], [9.00681, 2.000601, 8.366599], [7.421243, 0.014955, 7.341267], [7.48924, 3.019645, 6.42762], [8.710636, 0.985242, 5.19449], [0.788636, 9.047829, 14.532093], [2.010031, 7.013427, 15.765223], [2.078028, -0.002508, 16.67887], [0.492461, 8.032471, 17.704202], [8.412946, 6.012623, 0.036377], [2.075346, 9.030761, 1.015001], [0.492461, 7.010914, 2.022382], [0.493628, 0.014955, 3.047714], [2.010031, 8.029957, 3.961361], [9.07364, 7.013427, 13.298964], [1.083643, 5.007804, 12.385317], [1.08481, 8.032471, 11.359985], [9.008325, 6.012623, 10.352604], [7.423925, 4.020448, 9.37398], [1.08481, 7.010914, 8.366599], [9.005643, 5.025268, 7.341267], [9.07364, 8.029957, 6.42762], [0.788636, 5.995555, 5.19449]]}}, {"cell": "Σ5(310) tilt boundary with one Se", "site": "in place of one W, 0.1 Å from site 1, with like sites only 2.57 Å apart, 6 neighbours at 2.53–2.76 Å and the next at 3.06", "energy_from_the_grain_eV": -1.796, "k_mesh": [4, 3, 2], "energy_eV": -1117959.5950984913, "stress_GPa": [[5.2957, -0.032, -0.3993], [-0.032, 3.4635, 0.1704], [-0.3993, 0.1704, 0.6772]], "total_site_moment_bohr_magnetons": 0.0, "start_made_by": "relaxation in the learned potential PET-OMat", "start_angstrom": {"symbols": ["W", "W", "W", "W", "W", "W", "W", "W", "W", "W", "W", "W", "W", "W", "W", "W", "W", "W", "W", "W", "W", "W", "W", "W", "W", "W", "W", "W", "W", "W", "W", "W", "W", "W", "W", "W", "W", "W", "W", "W", "W", "W", "W", "W", "W", "W", "W", "W", "W", "W", "W", "W", "W", "W", "W", "W", "W", "W", "W", "W", "W", "W", "W", "W", "W", "W", "W", "W", "W", "W", "W", "W", "W", "W", "W", "W", "W", "W", "W", "W", "W", "W", "W", "W", "W", "W", "W", "W", "W", "W", "W", "Se", "W", "W", "W", "W", "W", "W", "W", "W", "W", "W", "W", "W", "W", "W", "W", "W"], "cell": [[9.5064, 0.0, 0.0], [0.0, 10.020625, 0.0], [0.0, 0.0, 18.675206]], "positions": [[2.374488, 3.978884, 14.535861], [3.634901, 1.997885, 15.778769], [3.697922, 4.981237, 16.70512], [2.096679, 3.009869, 17.709973], [0.509974, 0.989558, 0.035588], [3.683531, 4.000849, 1.030216], [2.092111, 1.988904, 2.026089], [2.090008, 5.022131, 3.045879], [3.606537, 3.014423, 3.965786], [1.130479, 2.010054, 13.297487], [2.649353, 0.016454, 12.378081], [2.650268, 3.041666, 11.362408], [1.070176, 1.010011, 10.355957], [8.993217, 9.04087, 9.377682], [2.656423, 2.009299, 8.371841], [1.072797, 0.019995, 7.345987], [1.14206, 3.024825, 6.434639], [2.375153, 0.986184, 5.200142], [4.009195, 9.161186, 14.492403], [5.237489, 7.014636, 15.787292], [5.27165, -0.009708, 16.698205], [3.665897, 8.007575, 17.696831], [2.099039, 5.988193, 0.07284], [5.258596, 9.018121, 1.017486], [3.680515, 7.004773, 2.034687], [3.672318, 0.007403, 3.05067], [5.193364, 8.027097, 3.963238], [2.658579, 7.037962, 13.356155], [4.213232, 5.042413, 12.415432], [4.220183, 8.041266, 11.38565], [2.651587, 6.027505, 10.371494], [1.070056, 4.031487, 9.384796], [4.238562, 7.020574, 8.379328], [2.656643, 5.032404, 7.352137], [2.725911, 8.033422, 6.434287], [3.959136, 5.997512, 5.202844], [5.542866, 4.051085, 14.536912], [6.786229, 2.001979, 15.775396], [6.852185, 4.996541, 16.690963], [5.270086, 3.018243, 17.716197], [3.679089, 0.991426, 0.042347], [6.848926, 4.012849, 1.021376], [5.263117, 1.988755, 2.028012], [5.259988, 5.019794, 3.058639], [6.778023, 3.015485, 3.964152], [4.295475, 2.019581, 13.29734], [5.817889, 0.017814, 12.388448], [5.818902, 3.04012, 11.367362], [4.23992, 1.013119, 10.35669], [2.656429, 9.038116, 9.381116], [5.824943, 2.01113, 8.372717], [4.240918, 0.021159, 7.346976], [4.31011, 3.026826, 6.435688], [5.544133, 0.989219, 5.200652], [7.127331, 9.07975, 14.526609], [8.306748, 7.012552, 15.746684], [8.443767, -0.014449, 16.680233], [6.853121, 8.024972, 17.715324], [5.26073, 6.003108, 0.04704], [8.436877, 9.018663, 1.010056], [6.847376, 7.00378, 2.022706], [6.843993, 0.008956, 3.056896], [8.361619, 8.026012, 3.96058], [5.875275, 7.036593, 13.303236], [7.392779, 5.023727, 12.399699], [7.400542, 8.049301, 11.358708], [5.8169, 6.026095, 10.366804], [4.238037, 4.034138, 9.387154], [7.407023, 7.018914, 8.373676], [5.825293, 5.03305, 7.351093], [5.893679, 8.034234, 6.434627], [7.12849, 5.997898, 5.202346], [8.717978, 4.061749, 14.543176], [0.437887, 2.004074, 15.769421], [0.531537, 5.009119, 16.696812], [8.434375, 3.014147, 17.711875], [6.850277, 0.983817, 0.043504], [0.504069, 4.002147, 1.024887], [8.430614, 1.989182, 2.025998], [8.428992, 5.02057, 3.054616], [0.439815, 3.014332, 3.9643], [7.473974, 2.021176, 13.302628], [8.991661, 0.00726, 12.392949], [8.988111, 3.034445, 11.365847], [7.406653, 1.016297, 10.353184], [5.822719, 9.042139, 9.378173], [8.993742, 2.010071, 8.37163], [7.410063, 0.020242, 7.346644], [7.479165, 3.025182, 6.434593], [8.71355, 0.986261, 5.198653], [0.802854, 9.091101, 14.494992], [2.049561, 6.95047, 15.799972], [2.107223, 0.013307, 16.659941], [0.536998, 8.002944, 17.656114], [8.44123, 6.006681, 0.035752], [2.090191, 9.014587, 1.004375], [0.504787, 7.006765, 2.02657], [0.506004, 0.007798, 3.047687], [2.022311, 8.025479, 3.963056], [9.024083, 7.03775, 13.284595], [1.057733, 5.023909, 12.408467], [1.073911, 8.036338, 11.370773], [8.98943, 6.02327, 10.359055], [7.406492, 4.033044, 9.383306], [1.070868, 7.018383, 8.374908], [8.994166, 5.031611, 7.348699], [9.063298, 8.033453, 6.432631], [0.790766, 5.995908, 5.2005]]}, "relaxed_by_dft_angstrom": {"symbols": ["W", "W", "W", "W", "W", "W", "W", "W", "W", "W", "W", "W", "W", "W", "W", "W", "W", "W", "W", "W", "W", "W", "W", "W", "W", "W", "W", "W", "W", "W", "W", "W", "W", "W", "W", "W", "W", "W", "W", "W", "W", "W", "W", "W", "W", "W", "W", "W", "W", "W", "W", "W", "W", "W", "W", "W", "W", "W", "W", "W", "W", "W", "W", "W", "W", "W", "W", "W", "W", "W", "W", "W", "W", "W", "W", "W", "W", "W", "W", "W", "W", "W", "W", "W", "W", "W", "W", "W", "W", "W", "W", "Se", "W", "W", "W", "W", "W", "W", "W", "W", "W", "W", "W", "W", "W", "W", "W", "W"], "cell": [[9.5064, 0.0, 0.0], [0.0, 10.020625, 0.0], [0.0, 0.0, 18.675206]], "positions": [[2.371357, 3.98153, 14.540572], [3.625348, 1.993996, 15.774762], [3.711479, 4.986646, 16.694421], [2.092302, 3.013592, 17.700943], [0.513164, 0.994149, 0.032462], [3.678158, 4.006725, 1.025365], [2.088559, 1.993275, 2.023782], [2.085433, 5.026267, 3.038], [3.596826, 3.015757, 3.964957], [1.140694, 2.010439, 13.301489], [2.64788, 0.010904, 12.380689], [2.655018, 3.038807, 11.366683], [1.072341, 1.007639, 10.359059], [8.99631, 9.03945, 9.379585], [2.659684, 2.00728, 8.373935], [1.074904, 0.020602, 7.349168], [1.145796, 3.025045, 6.43559], [2.371017, 0.98391, 5.200483], [4.03185, 9.14377, 14.48124], [5.255486, 7.030332, 15.791653], [5.273432, -0.003133, 16.69975], [3.671029, 8.021506, 17.707239], [2.095726, 5.993619, 0.053796], [5.259649, 9.024351, 1.027467], [3.674454, 7.004459, 2.034376], [3.669584, 0.011998, 3.049999], [5.184117, 8.028986, 3.964884], [2.650821, 7.019709, 13.368933], [4.20954, 5.038677, 12.426166], [4.220897, 8.036645, 11.388615], [2.652918, 6.025085, 10.381787], [1.073025, 4.029055, 9.384814], [4.241971, 7.020565, 8.381896], [2.65826, 5.03283, 7.356386], [2.728911, 8.032419, 6.435047], [3.952448, 5.995191, 5.197736], [5.545442, 4.033619, 14.536824], [6.779771, 1.996093, 15.771824], [6.850419, 4.997795, 16.688411], [5.263529, 3.022103, 17.710558], [3.677069, 0.995454, 0.039546], [6.845998, 4.014387, 1.017228], [5.259279, 1.994387, 2.025876], [5.256976, 5.020819, 3.058239], [6.773421, 3.017938, 3.962949], [4.305037, 2.014815, 13.299216], [5.822259, 0.015446, 12.387628], [5.822254, 3.036797, 11.367786], [4.239566, 1.011276, 10.359077], [2.655617, 9.035723, 9.385271], [5.827627, 2.008983, 8.372273], [4.243959, 0.021107, 7.348805], [4.311555, 3.027342, 6.433645], [5.539109, 0.991169, 5.202987], [7.129936, 9.081859, 14.520046], [8.293339, 7.019126, 15.744087], [8.442674, -0.011842, 16.67777], [6.849932, 8.028739, 17.717999], [5.261723, 6.007257, 0.04784], [8.430889, 9.027151, 1.014671], [6.844078, 7.004429, 2.023226], [6.841902, 0.011263, 3.059404], [8.359891, 8.025775, 3.958269], [5.88405, 7.033134, 13.300947], [7.390456, 5.017327, 12.393552], [7.401095, 8.04737, 11.358002], [5.817273, 6.022539, 10.366025], [4.240022, 4.033296, 9.388946], [7.41128, 7.019665, 8.371304], [5.825423, 5.032482, 7.34974], [5.897252, 8.031772, 6.43368], [7.125987, 5.996204, 5.202639], [8.725572, 4.058921, 14.542794], [0.433805, 2.004461, 15.768979], [0.531266, 5.012845, 16.679056], [8.430529, 3.019394, 17.707286], [6.850181, 0.990328, 0.042295], [0.502587, 4.006295, 1.021192], [8.428623, 1.993986, 2.024388], [8.423822, 5.021121, 3.050685], [0.436661, 3.017685, 3.965086], [7.484824, 2.01892, 13.299609], [8.996482, 0.005124, 12.40263], [8.993836, 3.030959, 11.363819], [7.409037, 1.011954, 10.351944], [5.824982, 9.040557, 9.380724], [8.997769, 2.008856, 8.372661], [7.413818, 0.020331, 7.345661], [7.479598, 3.022966, 6.435603], [8.710486, 0.98885, 5.196544], [0.806464, 9.034491, 14.501697], [2.084998, 6.988141, 15.838174], [2.109179, 0.010834, 16.660787], [0.515787, 8.012391, 17.674756], [8.438387, 6.008337, 0.029882], [2.086242, 9.021966, 1.006425], [0.502742, 7.00714, 2.026261], [0.503537, 0.011394, 3.047791], [2.020153, 8.028843, 3.963841], [8.999785, 7.029679, 13.273851], [1.043073, 5.017281, 12.407923], [1.076578, 8.034993, 11.372318], [8.990016, 6.019963, 10.355444], [7.407907, 4.032764, 9.381443], [1.074716, 7.016076, 8.37519], [8.995757, 5.031123, 7.344806], [9.070015, 8.034831, 6.430299], [0.788232, 5.993789, 5.196154]]}}, {"cell": "Σ5(310) tilt boundary with one Se", "site": "in place of one W, 0.5 Å from site 2, 8 neighbours at 2.59–3.03 Å and the next at 3.23", "energy_from_the_grain_eV": -1.664, "k_mesh": [4, 3, 2], "energy_eV": -1117959.46481342, "stress_GPa": [[5.3488, 0.0098, -0.8654], [0.0098, 3.215, 0.1006], [-0.8654, 0.1006, 0.048]], "total_site_moment_bohr_magnetons": 0.0, "start_made_by": "relaxation in the learned potential PET-OMat", "start_angstrom": {"symbols": ["W", "W", "W", "W", "W", "W", "W", "W", "W", "W", "W", "W", "W", "W", "W", "W", "W", "W", "W", "W", "W", "W", "W", "W", "W", "W", "W", "W", "W", "W", "W", "W", "W", "W", "W", "W", "W", "W", "W", "W", "W", "W", "W", "W", "W", "W", "W", "W", "W", "W", "W", "W", "W", "W", "W", "W", "W", "W", "W", "W", "W", "W", "W", "W", "W", "W", "W", "W", "W", "W", "W", "Se", "W", "W", "W", "W", "W", "W", "W", "W", "W", "W", "W", "W", "W", "W", "W", "W", "W", "W", "W", "W", "W", "W", "W", "W", "W", "W", "W", "W", "W", "W", "W", "W", "W", "W", "W", "W"], "cell": [[9.5064, 0.0, 0.0], [0.0, 10.020625, 0.0], [0.0, 0.0, 18.675206]], "positions": [[2.37097, 4.044324, 14.537453], [3.566245, 2.009845, 15.764594], [3.628675, 5.014233, 16.67934], [2.038674, 3.028478, 17.703561], [0.44907, 1.012273, 0.045427], [3.61483, 4.027138, 1.016213], [2.027136, 2.013095, 2.031558], [2.012396, 5.036714, 3.04232], [3.551998, 3.030776, 3.967112], [1.176497, 2.003063, 13.309303], [2.694746, 0.000342, 12.385615], [2.70552, 3.021639, 11.370115], [1.1297, 1.005086, 10.359921], [9.057483, 9.039832, 9.393708], [2.717822, 2.007794, 8.363006], [1.124379, 0.016858, 7.350606], [1.185274, 3.02288, 6.427658], [2.374388, 0.98746, 5.198576], [3.954242, 9.059957, 14.535563], [5.146815, 7.022417, 15.759454], [5.216606, 0.006557, 16.680894], [3.618021, 8.04313, 17.700244], [2.024044, 6.022773, 0.040186], [5.189749, 9.047459, 1.005633], [3.595183, 7.022969, 2.013094], [3.61541, 0.025683, 3.045754], [5.089868, 8.056816, 3.954812], [2.765285, 7.01654, 13.307657], [4.277962, 5.008905, 12.386956], [4.289295, 8.034048, 11.360344], [2.720329, 6.015489, 10.355217], [1.1394, 4.013893, 9.395107], [4.321377, 7.011861, 8.346841], [2.716327, 5.027698, 7.351387], [2.790474, 8.030071, 6.423218], [3.913319, 6.004156, 5.15759], [5.538363, 4.043342, 14.535773], [6.736912, 2.010538, 15.766119], [6.800942, 5.015842, 16.67939], [5.208923, 3.02941, 17.706159], [3.614216, 1.013454, 0.036907], [6.78305, 4.032707, 1.012151], [5.202915, 2.004497, 2.026779], [5.154203, 5.035634, 2.996183], [6.706124, 3.02605, 3.972023], [4.344895, 2.002867, 13.305249], [5.860253, -0.000622, 12.381503], [5.867709, 3.022896, 11.362433], [4.290457, 1.003814, 10.350002], [2.720352, 9.030612, 9.371301], [5.875696, 1.993527, 8.364913], [4.299618, 0.002865, 7.324535], [4.382665, 3.04667, 6.414102], [5.53753, 0.981473, 5.198396], [7.12273, 9.060563, 14.537314], [8.317405, 7.023421, 15.765259], [8.385763, 0.005409, 16.688317], [6.790845, 8.042623, 17.704179], [5.191265, 6.023369, 0.01419], [8.36547, 9.038778, 1.027125], [6.743773, 7.035122, 1.994418], [6.791176, 0.02155, 3.051353], [8.206597, 7.997846, 3.997481], [5.929303, 7.017405, 13.305854], [7.444579, 5.010422, 12.39347], [7.456262, 8.035677, 11.369143], [5.875153, 6.012601, 10.363868], [4.300772, 4.021587, 9.367075], [7.491112, 7.034481, 8.428764], [5.925446, 5.054412, 7.341234], [6.058638, 7.934949, 6.368813], [7.535802, 5.77384, 5.37046], [8.708154, 4.042244, 14.53943], [0.397599, 2.009284, 15.768248], [0.462381, 5.014107, 16.683429], [8.377628, 3.030475, 17.710788], [6.788701, 1.013253, 0.039395], [0.44538, 4.02773, 1.017421], [8.366627, 2.011133, 2.03486], [8.318906, 5.064404, 3.027079], [0.372247, 3.039324, 3.97153], [7.509842, 2.003163, 13.307927], [9.030273, 0.001446, 12.391242], [9.038874, 3.021981, 11.371631], [7.457504, 1.003517, 10.360186], [5.877516, 9.029077, 9.363863], [9.049338, 1.994736, 8.38233], [7.45283, 0.000742, 7.346146], [7.536422, 2.965599, 6.451184], [8.715968, 0.978128, 5.200455], [0.785951, 9.059706, 14.538722], [1.976524, 7.021487, 15.763881], [2.046397, 0.005113, 16.685737], [0.451527, 8.040687, 17.710953], [8.368305, 6.022508, 0.033205], [2.022608, 9.038244, 1.022793], [0.419833, 7.025394, 2.041812], [0.440245, 0.015727, 3.060923], [1.947301, 8.039791, 3.969957], [9.100644, 7.016977, 13.312518], [1.112429, 5.009734, 12.395631], [1.124257, 8.036639, 11.371885], [9.058898, 6.011841, 10.387162], [7.460163, 4.02248, 9.389861], [1.14541, 7.017252, 8.388526], [9.079117, 5.020961, 7.430516], [9.14682, 8.066609, 6.451813], [0.824694, 5.979253, 5.226651]]}, "relaxed_by_dft_angstrom": {"symbols": ["W", "W", "W", "W", "W", "W", "W", "W", "W", "W", "W", "W", "W", "W", "W", "W", "W", "W", "W", "W", "W", "W", "W", "W", "W", "W", "W", "W", "W", "W", "W", "W", "W", "W", "W", "W", "W", "W", "W", "W", "W", "W", "W", "W", "W", "W", "W", "W", "W", "W", "W", "W", "W", "W", "W", "W", "W", "W", "W", "W", "W", "W", "W", "W", "W", "W", "W", "W", "W", "W", "W", "Se", "W", "W", "W", "W", "W", "W", "W", "W", "W", "W", "W", "W", "W", "W", "W", "W", "W", "W", "W", "W", "W", "W", "W", "W", "W", "W", "W", "W", "W", "W", "W", "W", "W", "W", "W", "W"], "cell": [[9.5064, 0.0, 0.0], [0.0, 10.020625, 0.0], [0.0, 0.0, 18.675206]], "positions": [[2.371761, 4.04905, 14.536887], [3.568733, 2.010734, 15.76436], [3.628532, 5.01498, 16.684268], [2.038969, 3.027979, 17.705161], [0.450006, 1.009558, 0.043147], [3.621903, 4.029927, 1.020753], [2.030262, 2.01379, 2.032122], [2.016286, 5.040574, 3.04291], [3.568803, 3.028077, 3.967641], [1.177541, 2.006348, 13.309735], [2.694882, 0.000176, 12.382034], [2.705548, 3.02104, 11.369752], [1.127146, 1.006629, 10.357082], [9.052773, 9.045555, 9.391281], [2.713516, 2.006739, 8.362575], [1.117499, 0.017917, 7.348449], [1.164819, 3.02103, 6.42363], [2.371825, 0.987936, 5.198301], [3.956444, 9.06202, 14.532367], [5.146234, 7.0242, 15.760237], [5.215623, 0.006103, 16.685162], [3.617122, 8.043624, 17.701492], [2.024861, 6.025448, 0.039562], [5.192527, 9.05081, 1.008021], [3.592022, 7.026051, 2.012608], [3.621044, 0.026147, 3.04385], [5.086656, 8.053418, 3.968481], [2.764907, 7.019398, 13.30923], [4.277668, 5.007385, 12.385395], [4.287848, 8.031741, 11.358669], [2.719808, 6.019059, 10.358013], [1.135779, 4.017214, 9.395646], [4.325418, 7.004653, 8.339315], [2.703749, 5.027184, 7.35283], [2.790489, 8.033115, 6.423496], [3.886342, 5.995917, 5.150737], [5.538198, 4.044562, 14.536367], [6.736688, 2.007749, 15.764251], [6.801589, 5.01606, 16.677624], [5.209987, 3.030034, 17.705369], [3.616575, 1.01577, 0.040084], [6.789021, 4.032304, 1.011097], [5.209761, 2.00554, 2.028716], [5.165732, 5.036143, 2.998029], [6.72327, 3.015244, 3.973784], [4.345069, 2.002318, 13.306548], [5.860972, -0.003116, 12.378164], [5.866963, 3.022185, 11.363822], [4.288332, 1.003148, 10.350364], [2.718299, 9.031552, 9.369483], [5.870461, 1.997668, 8.361631], [4.296564, 0.002456, 7.323919], [4.363756, 3.051129, 6.413118], [5.522755, 0.989984, 5.192471], [7.121769, 9.061257, 14.533283], [8.315681, 7.023481, 15.765769], [8.38549, 0.005933, 16.689784], [6.790601, 8.042965, 17.703212], [5.195594, 6.026686, 0.016492], [8.365163, 9.037714, 1.029604], [6.733856, 7.034198, 2.002018], [6.7995, 0.011722, 3.058014], [8.199021, 7.980839, 4.00907], [5.930738, 7.0176, 13.305725], [7.443856, 5.009165, 12.392042], [7.455441, 8.034849, 11.368004], [5.87414, 6.013305, 10.361612], [4.297053, 4.019771, 9.368938], [7.499437, 7.034169, 8.419482], [5.91923, 5.050078, 7.334417], [6.056985, 7.911168, 6.355628], [7.57612, 5.793003, 5.393275], [8.706324, 4.04314, 14.538355], [0.400369, 2.009599, 15.768611], [0.462003, 5.015676, 16.683699], [8.376733, 3.031698, 17.708721], [6.790611, 1.014134, 0.040281], [0.449475, 4.027388, 1.013677], [8.371827, 2.01269, 2.032388], [8.315691, 5.056847, 3.021401], [0.385464, 3.040348, 3.965366], [7.509635, 2.003456, 13.30948], [9.030534, 5.6e-05, 12.389569], [9.037366, 3.020935, 11.372254], [7.454767, 1.005968, 10.358099], [5.877386, 9.030606, 9.360271], [9.043589, 1.996733, 8.381904], [7.442565, -0.004101, 7.337814], [7.520556, 2.951491, 6.454584], [8.723819, 0.993866, 5.197353], [0.785885, 9.057509, 14.539598], [1.977455, 7.022229, 15.764708], [2.04609, 0.005612, 16.687457], [0.451545, 8.03881, 17.712058], [8.370855, 6.024125, 0.034646], [2.022904, 9.040483, 1.022572], [0.415432, 7.020403, 2.05187], [0.444129, 0.015791, 3.057995], [1.94505, 8.047931, 3.969267], [9.100144, 7.018929, 13.313216], [1.112531, 5.00904, 12.391844], [1.122661, 8.036445, 11.373207], [9.057094, 6.013868, 10.385191], [7.4519, 4.02221, 9.386357], [1.149601, 7.02372, 8.394477], [9.069007, 5.023252, 7.428126], [9.150877, 8.065378, 6.453284], [0.862851, 5.976206, 5.24185]]}}, {"cell": "Σ5(310) tilt boundary with one Se", "site": "interstitial, 8 neighbours at 2.42–2.62 Å and the next at 3.40", "energy_from_the_grain_eV": -1.463, "k_mesh": [4, 3, 2], "energy_eV": -1128356.4512336345, "stress_GPa": [[3.1652, -0.0, 0.9122], [-0.0, 1.5107, 0.0], [0.9122, 0.0, -2.6711]], "total_site_moment_bohr_magnetons": 0.0, "start_made_by": "relaxation in the learned potential PET-OMat", "start_angstrom": {"symbols": ["W", "W", "W", "W", "W", "W", "W", "W", "W", "W", "W", "W", "W", "W", "W", "W", "W", "W", "W", "W", "W", "W", "W", "W", "W", "W", "W", "W", "W", "W", "W", "W", "W", "W", "W", "W", "W", "W", "W", "W", "W", "W", "W", "W", "W", "W", "W", "W", "W", "W", "W", "W", "W", "W", "W", "W", "W", "W", "W", "W", "W", "W", "W", "W", "W", "W", "W", "W", "W", "W", "W", "W", "W", "W", "W", "W", "W", "W", "W", "W", "W", "W", "W", "W", "W", "W", "W", "W", "W", "W", "W", "W", "W", "W", "W", "W", "W", "W", "W", "W", "W", "W", "W", "W", "W", "W", "W", "W", "Se"], "cell": [[9.5064, 0.0, 0.0], [0.0, 10.020625, 0.0], [0.0, 0.0, 18.675206]], "positions": [[2.374641, 4.035056, 14.537176], [3.635715, 2.006468, 15.769439], [3.704727, 5.010396, 16.661022], [2.1245, 3.027007, 17.692326], [0.544682, 1.015277, 0.004036], [3.721643, 4.025576, 0.987848], [2.150762, 2.016936, 1.994335], [2.141258, 5.026644, 3.004687], [3.68727, 3.062236, 3.926924], [1.116436, 2.007498, 13.308153], [2.630004, 0.001739, 12.406333], [2.625729, 3.02815, 11.380677], [1.035306, 1.015277, 10.395872], [8.940682, 9.033901, 9.422039], [2.620198, 2.018739, 8.401245], [1.024566, 0.063943, 7.508622], [1.070911, 3.04999, 6.460322], [2.484689, 1.128953, 5.213591], [3.959519, 9.049078, 14.537273], [5.220295, 7.018149, 15.769229], [5.288956, 0.002219, 16.667213], [3.713396, 8.039348, 17.685243], [2.130567, 6.011343, 0.004737], [5.31043, 9.038568, 0.995923], [3.763941, 6.995243, 1.95139], [3.747282, 0.037234, 3.02506], [5.262236, 8.034849, 3.947023], [2.699649, 7.01867, 13.305399], [4.212442, 5.009385, 12.410566], [4.207638, 8.038096, 11.382222], [2.622671, 6.013456, 10.381666], [1.034727, 4.023384, 9.405064], [4.19246, 7.01201, 8.399981], [2.615493, 5.026428, 7.361805], [2.674953, 7.972885, 6.46159], [3.974868, 5.992774, 5.196156], [5.543195, 4.032931, 14.537556], [6.803587, 2.005931, 15.771681], [6.873947, 5.009385, 16.664547], [5.294989, 3.026311, 17.694473], [3.717295, 1.00872, 0.02102], [6.88553, 4.026434, 1.001286], [5.313522, 2.011494, 2.006781], [5.314247, 5.033578, 3.030579], [6.824438, 3.036791, 3.959004], [4.282802, 2.005931, 13.303433], [5.797433, 0.002219, 12.4079], [5.7914, 3.026311, 11.38064], [4.20301, 1.008139, 10.373673], [2.61958, 9.034058, 9.407729], [5.772867, 2.011494, 8.393126], [4.191951, 0.014372, 7.359076], [4.261951, 3.036791, 6.440904], [5.543195, 0.965958, 5.199953], [7.126871, 9.049078, 14.53784], [8.38674, 7.01867, 15.769715], [8.456385, 0.001739, 16.66878], [6.878751, 8.038096, 17.692891], [5.307719, 6.008362, 0.007086], [8.466808, 9.034058, 0.992179], [6.893929, 7.01201, 1.999926], [6.894439, 0.014372, 3.04083], [8.411436, 7.972885, 3.938318], [5.866094, 7.018149, 13.305885], [7.381662, 5.010396, 12.414091], [7.372993, 8.039348, 11.38987], [5.778669, 6.008362, 10.392822], [4.200858, 4.026434, 9.398622], [7.322448, 6.995243, 8.448517], [5.772142, 5.033578, 7.369328], [5.824153, 8.034849, 6.452885], [7.111521, 5.992774, 5.203751], [8.711748, 4.035056, 14.537937], [0.463553, 2.007498, 15.766961], [0.53331, 5.01043, 16.663975], [8.46066, 3.02815, 17.694436], [6.883378, 1.008139, 0.026235], [0.545261, 4.023384, 0.994844], [8.466191, 2.018739, 1.998662], [8.470896, 5.026428, 3.038102], [0.509078, 3.04999, 3.939586], [7.450674, 2.006468, 13.305675], [8.966019, 0.00238, 12.410874], [8.961889, 3.027007, 11.382787], [7.369094, 1.00872, 10.378888], [5.775958, 9.038568, 9.403985], [8.935627, 2.016936, 8.405572], [7.339107, 0.037234, 7.374847], [7.399119, 3.062236, 6.472984], [8.6017, 1.128953, 5.186316], [0.789995, 9.047826, 14.537556], [2.048656, 7.01716, 15.766051], [2.12037, 0.00238, 16.664239], [0.540505, 8.038791, 17.691946], [8.463717, 6.013456, 0.018242], [2.145706, 9.033901, 0.977869], [0.555032, 7.002235, 1.979683], [0.555423, 0.063943, 2.891285], [2.220334, 7.916118, 3.830323], [9.037733, 7.01716, 13.309063], [1.046679, 5.01043, 12.411138], [1.039484, 8.038791, 11.383167], [8.955821, 6.011343, 10.395171], [7.364745, 4.025576, 9.41206], [1.024958, 7.002235, 8.420224], [8.945131, 5.026644, 7.39522], [8.866055, 7.916118, 6.569584], [0.789995, 5.874637, 5.199953], [0.789995, 9.239216, 5.199953]]}, "relaxed_by_dft_angstrom": {"symbols": ["W", "W", "W", "W", "W", "W", "W", "W", "W", "W", "W", "W", "W", "W", "W", "W", "W", "W", "W", "W", "W", "W", "W", "W", "W", "W", "W", "W", "W", "W", "W", "W", "W", "W", "W", "W", "W", "W", "W", "W", "W", "W", "W", "W", "W", "W", "W", "W", "W", "W", "W", "W", "W", "W", "W", "W", "W", "W", "W", "W", "W", "W", "W", "W", "W", "W", "W", "W", "W", "W", "W", "W", "W", "W", "W", "W", "W", "W", "W", "W", "W", "W", "W", "W", "W", "W", "W", "W", "W", "W", "W", "W", "W", "W", "W", "W", "W", "W", "W", "W", "W", "W", "W", "W", "W", "W", "W", "W", "Se"], "cell": [[9.5064, 0.0, 0.0], [0.0, 10.020625, 0.0], [0.0, 0.0, 18.675206]], "positions": [[2.370982, 4.038693, 14.538637], [3.612521, 2.006427, 15.764197], [3.69015, 5.009903, 16.660399], [2.106051, 3.026315, 17.691263], [0.526466, 1.01317, 0.008907], [3.705069, 4.027683, 0.984115], [2.127599, 2.016308, 2.004388], [2.124194, 5.024116, 2.996246], [3.667262, 3.065198, 3.925975], [1.137878, 2.006595, 13.308792], [2.644938, 0.000448, 12.404588], [2.645522, 3.028466, 11.384225], [1.053523, 1.01317, 10.391001], [8.955092, 9.031506, 9.422352], [2.641595, 2.022632, 8.399583], [1.040593, 0.064138, 7.511133], [1.094705, 3.05228, 6.459036], [2.517202, 1.108564, 5.247891], [3.959405, 9.05799, 14.537665], [5.19557, 7.022858, 15.764314], [5.273249, 0.003766, 16.669194], [3.694325, 8.039867, 17.682764], [2.113348, 6.010998, 0.001716], [5.295412, 9.039898, 0.99564], [3.746536, 6.989424, 1.950682], [3.728761, 0.034345, 3.018191], [5.233324, 8.022797, 3.950877], [2.721505, 7.019328, 13.311052], [4.228763, 5.0103, 12.411299], [4.22834, 8.038722, 11.385227], [2.640251, 6.014629, 10.382982], [1.054088, 4.024372, 9.408222], [4.208409, 7.016444, 8.391968], [2.630774, 5.026681, 7.361968], [2.675964, 7.976794, 6.462533], [3.972335, 5.978131, 5.195674], [5.543194, 4.030287, 14.537557], [6.785123, 2.006328, 15.77051], [6.857626, 5.0103, 16.663814], [5.277342, 3.02642, 17.692216], [3.697851, 1.009855, 0.019859], [6.867067, 4.028071, 1.000565], [5.29001, 2.013865, 2.011103], [5.298093, 5.032475, 3.030766], [6.806094, 3.038012, 3.96098], [4.301266, 2.006328, 13.304604], [5.81314, 0.003766, 12.405919], [5.809047, 3.02642, 11.382898], [4.220215, 1.009131, 10.373113], [2.635878, 9.036016, 9.410713], [5.796379, 2.013865, 8.388805], [4.204619, 0.015723, 7.357965], [4.280294, 3.038012, 6.438928], [5.543194, 0.958743, 5.199954], [7.126984, 9.05799, 14.537448], [8.364883, 7.019328, 15.764061], [8.441451, 0.000448, 16.670525], [6.858049, 8.038722, 17.689886], [5.289603, 6.012072, 0.005789], [8.450511, 9.036016, 0.989194], [6.87798, 7.016444, 2.007939], [6.88177, 0.015723, 3.041943], [8.410425, 7.976794, 3.937375], [5.890819, 7.022858, 13.310799], [7.396239, 5.009903, 12.414714], [7.392064, 8.039867, 11.392349], [5.796786, 6.012072, 10.394118], [4.219321, 4.028071, 9.399342], [7.339853, 6.989424, 8.449225], [5.788296, 5.032475, 7.369141], [5.853065, 8.022797, 6.44903], [7.114054, 5.978131, 5.204234], [8.715407, 4.038693, 14.536476], [0.442111, 2.006595, 15.766321], [0.516999, 5.010363, 16.665641], [8.440866, 3.028466, 17.690889], [6.866174, 1.009131, 0.026795], [0.525901, 4.024372, 0.991685], [8.444794, 2.022632, 2.000324], [8.455615, 5.026681, 3.037939], [0.485284, 3.05228, 3.940871], [7.473868, 2.006427, 13.310917], [8.98116, 0.001603, 12.411741], [8.980338, 3.026315, 11.383851], [7.388538, 1.009855, 10.380048], [5.790977, 9.039898, 9.404267], [8.958789, 2.016308, 8.395519], [7.357628, 0.034345, 7.381716], [7.419126, 3.065198, 6.473932], [8.569187, 1.108564, 5.152016], [0.789994, 9.049937, 14.537557], [2.027749, 7.017464, 15.762663], [2.105229, 0.001603, 16.663372], [0.521992, 8.039414, 17.689051], [8.446138, 6.014629, 0.016926], [2.131297, 9.031506, 0.977555], [0.537989, 7.005922, 1.978319], [0.539396, 0.064138, 2.888775], [2.229703, 7.90274, 3.826463], [9.05864, 7.017464, 13.31245], [1.06299, 5.010363, 12.409472], [1.057997, 8.039414, 11.386062], [8.973041, 6.010998, 10.398191], [7.38132, 4.027683, 9.415793], [1.042, 7.005922, 8.421589], [8.962195, 5.024116, 7.403661], [8.856686, 7.90274, 6.573445], [0.789994, 5.878096, 5.199954], [0.789994, 9.278853, 5.199954]]}}, {"cell": "clean Σ5(210) tilt boundary", "k_mesh": [4, 5, 2], "energy_eV": -873348.3189772194, "stress_GPa": [[3.3706, -0.0, -0.0], [-0.0, 5.5311, -0.2072], [-0.0, -0.2072, -0.4242]], "total_site_moment_bohr_magnetons": 0.0, "start_made_by": "relaxation in the learned potential PET-OMat", "start_angstrom": {"symbols": ["W", "W", "W", "W", "W", "W", "W", "W", "W", "W", "W", "W", "W", "W", "W", "W", "W", "W", "W", "W", "W", "W", "W", "W", "W", "W", "W", "W", "W", "W", "W", "W", "W", "W", "W", "W", "W", "W", "W", "W", "W", "W", "W", "W", "W", "W", "W", "W", "W", "W", "W", "W", "W", "W", "W", "W", "W", "W", "W", "W", "W", "W", "W", "W", "W", "W", "W", "W", "W", "W", "W", "W", "W", "W", "W", "W", "W", "W", "W", "W", "W", "W", "W", "W"], "cell": [[9.5064, 0.0, 0.0], [0.0, 7.085652, -0.0], [0.0, 3.306638, 20.520443]], "positions": [[3.970209, 3.600212, 15.519647], [0.779628, 8.123897, 16.835357], [2.358479, 5.814654, 17.08991], [0.761426, 3.705088, 18.057112], [2.355851, 8.637612, 18.879548], [0.770476, 6.485884, 19.421484], [2.352271, 4.395196, 20.117152], [0.767871, 5.997324, 0.43363], [2.354876, 3.906635, 1.129298], [0.771451, 1.754907, 1.671234], [2.345826, 6.687431, 2.49367], [0.774079, 4.577866, 3.460872], [2.364028, 2.268622, 3.715425], [8.723409, 6.792307, 5.031135], [2.373225, 8.440734, 14.781387], [0.788469, 6.260238, 14.281491], [2.377151, 4.167662, 13.43645], [0.790632, 9.103131, 12.713477], [2.374877, 6.957608, 12.073892], [0.790309, 4.85036, 11.343354], [2.374733, 2.725587, 10.60598], [0.790333, 7.666932, 9.944802], [2.374709, 5.542159, 9.207428], [0.790477, 3.434911, 8.47689], [2.375032, 1.289388, 7.837305], [0.792751, 6.224857, 7.114332], [2.372869, 4.132281, 6.269291], [0.788825, 1.951785, 5.769395], [7.139009, 3.600212, 15.519647], [3.948428, 8.123897, 16.835357], [5.527279, 5.814654, 17.08991], [3.930226, 3.705088, 18.057112], [5.524651, 8.637612, 18.879548], [3.939276, 6.485884, 19.421484], [5.521071, 4.395196, 20.117152], [3.936671, 5.997324, 0.43363], [5.523676, 3.906635, 1.129298], [3.940251, 1.754907, 1.671234], [5.514626, 6.687431, 2.49367], [3.942879, 4.577866, 3.460872], [5.532828, 2.268622, 3.715425], [2.385809, 6.792307, 5.031135], [5.542025, 8.440734, 14.781387], [3.957269, 6.260238, 14.281491], [5.545951, 4.167662, 13.43645], [3.959432, 9.103131, 12.713477], [5.543677, 6.957608, 12.073892], [3.959109, 4.85036, 11.343354], [5.543533, 2.725587, 10.60598], [3.959133, 7.666932, 9.944802], [5.543509, 5.542159, 9.207428], [3.959277, 3.434911, 8.47689], [5.543832, 1.289388, 7.837305], [3.961551, 6.224857, 7.114332], [5.541669, 4.132281, 6.269291], [3.957625, 1.951785, 5.769395], [0.801409, 3.600212, 15.519647], [7.117228, 8.123897, 16.835357], [8.696079, 5.814654, 17.08991], [7.099026, 3.705088, 18.057112], [8.693451, 8.637612, 18.879548], [7.108076, 6.485884, 19.421484], [8.689871, 4.395196, 20.117152], [7.105471, 5.997324, 0.43363], [8.692476, 3.906635, 1.129298], [7.109051, 1.754907, 1.671234], [8.683426, 6.687431, 2.49367], [7.111679, 4.577866, 3.460872], [8.701628, 2.268622, 3.715425], [5.554609, 6.792307, 5.031135], [8.710825, 8.440734, 14.781387], [7.126069, 6.260238, 14.281491], [8.714751, 4.167662, 13.43645], [7.128232, 9.103131, 12.713477], [8.712477, 6.957608, 12.073892], [7.127909, 4.85036, 11.343354], [8.712333, 2.725587, 10.60598], [7.127933, 7.666932, 9.944802], [8.712309, 5.542159, 9.207428], [7.128077, 3.434911, 8.47689], [8.712632, 1.289388, 7.837305], [7.130351, 6.224857, 7.114332], [8.710469, 4.132281, 6.269291], [7.126425, 1.951785, 5.769395]]}, "relaxed_by_dft_angstrom": {"symbols": ["W", "W", "W", "W", "W", "W", "W", "W", "W", "W", "W", "W", "W", "W", "W", "W", "W", "W", "W", "W", "W", "W", "W", "W", "W", "W", "W", "W", "W", "W", "W", "W", "W", "W", "W", "W", "W", "W", "W", "W", "W", "W", "W", "W", "W", "W", "W", "W", "W", "W", "W", "W", "W", "W", "W", "W", "W", "W", "W", "W", "W", "W", "W", "W", "W", "W", "W", "W", "W", "W", "W", "W", "W", "W", "W", "W", "W", "W", "W", "W", "W", "W", "W", "W"], "cell": [[9.5064, 0.0, 0.0], [0.0, 7.085652, 0.0], [0.0, 3.306638, 20.520443]], "positions": [[3.996915, 3.588903, 15.539296], [0.775267, 8.171619, 16.817255], [2.34788, 5.810677, 17.122332], [0.736823, 3.701571, 18.064305], [2.341086, 8.6205, 18.886133], [0.757346, 6.487982, 19.422564], [2.335511, 4.38627, 20.125752], [0.751111, 6.006249, 0.42503], [2.341746, 3.904537, 1.128218], [0.756686, 1.772019, 1.664649], [2.321223, 6.690948, 2.486477], [0.76348, 4.581842, 3.42845], [2.359667, 2.2209, 3.733527], [8.750115, 6.803617, 5.011486], [2.380183, 8.383916, 14.762069], [0.794782, 6.221426, 14.262288], [2.389247, 4.145923, 13.441897], [0.799712, 9.100869, 12.711982], [2.382005, 6.95183, 12.055969], [0.797826, 4.84338, 11.342468], [2.383155, 2.723658, 10.603787], [0.798755, 7.668861, 9.946995], [2.382226, 5.549139, 9.208314], [0.797605, 3.440689, 8.494813], [2.384112, 1.29165, 7.8388], [0.804847, 6.246596, 7.108885], [2.379182, 4.171093, 6.288494], [0.795783, 2.008603, 5.788713], [7.165715, 3.588903, 15.539296], [3.944067, 8.171619, 16.817255], [5.51668, 5.810677, 17.122332], [3.905623, 3.701571, 18.064305], [5.509886, 8.6205, 18.886133], [3.926146, 6.487982, 19.422564], [5.504311, 4.38627, 20.125752], [3.919911, 6.006249, 0.42503], [5.510546, 3.904537, 1.128218], [3.925486, 1.772019, 1.664649], [5.490023, 6.690948, 2.486477], [3.93228, 4.581842, 3.42845], [5.528467, 2.2209, 3.733527], [2.412515, 6.803617, 5.011486], [5.548983, 8.383916, 14.762069], [3.963582, 6.221426, 14.262288], [5.558047, 4.145923, 13.441897], [3.968512, 9.100869, 12.711982], [5.550805, 6.95183, 12.055969], [3.966626, 4.84338, 11.342468], [5.551955, 2.723658, 10.603787], [3.967555, 7.668861, 9.946995], [5.551026, 5.549139, 9.208314], [3.966405, 3.440689, 8.494813], [5.552912, 1.29165, 7.8388], [3.973647, 6.246596, 7.108885], [5.547982, 4.171093, 6.288494], [3.964583, 2.008603, 5.788713], [0.828115, 3.588903, 15.539296], [7.112867, 8.171619, 16.817255], [8.68548, 5.810677, 17.122332], [7.074423, 3.701571, 18.064305], [8.678686, 8.6205, 18.886133], [7.094946, 6.487982, 19.422564], [8.673111, 4.38627, 20.125752], [7.088711, 6.006249, 0.42503], [8.679346, 3.904537, 1.128218], [7.094286, 1.772019, 1.664649], [8.658823, 6.690948, 2.486477], [7.10108, 4.581842, 3.42845], [8.697267, 2.2209, 3.733527], [5.581315, 6.803617, 5.011486], [8.717783, 8.383916, 14.762069], [7.132382, 6.221426, 14.262288], [8.726847, 4.145923, 13.441897], [7.137312, 9.100869, 12.711982], [8.719605, 6.95183, 12.055969], [7.135426, 4.84338, 11.342468], [8.720755, 2.723658, 10.603787], [7.136355, 7.668861, 9.946995], [8.719826, 5.549139, 9.208314], [7.135205, 3.440689, 8.494813], [8.721712, 1.29165, 7.8388], [7.142447, 6.246596, 7.108885], [8.716782, 4.171093, 6.288494], [7.133383, 2.008603, 5.788713]]}}, {"cell": "Σ5(210) tilt boundary with one Se", "site": "in place of one W, 0.3 Å from site 1, 12 neighbours at 2.59–3.48 Å and the next at 4.05", "energy_from_the_grain_eV": -2.817, "k_mesh": [4, 5, 2], "energy_eV": -868429.2532468007, "stress_GPa": [[2.9362, 0.0247, -0.2247], [0.0247, 4.912, -0.9322], [-0.2247, -0.9322, -0.6047]], "total_site_moment_bohr_magnetons": 0.0, "start_made_by": "relaxation in the learned potential PET-OMat", "start_angstrom": {"symbols": ["W", "W", "W", "W", "W", "W", "W", "W", "W", "W", "W", "W", "W", "W", "W", "W", "W", "W", "W", "W", "W", "W", "W", "W", "W", "W", "W", "W", "Se", "W", "W", "W", "W", "W", "W", "W", "W", "W", "W", "W", "W", "W", "W", "W", "W", "W", "W", "W", "W", "W", "W", "W", "W", "W", "W", "W", "W", "W", "W", "W", "W", "W", "W", "W", "W", "W", "W", "W", "W", "W", "W", "W", "W", "W", "W", "W", "W", "W", "W", "W", "W", "W", "W", "W"], "cell": [[9.5064, 0.0, 0.0], [0.0, 7.085652, 0.0], [0.0, 3.306638, 20.520443]], "positions": [[3.762285, 3.591977, 15.551486], [0.76878, 8.2198, 16.815162], [2.358793, 5.856646, 17.148006], [0.742703, 3.762675, 18.076143], [2.354618, 8.685705, 18.882728], [0.769794, 6.551269, 19.428958], [2.352607, 4.447548, 20.131939], [0.767949, 6.063742, 0.423852], [2.356251, 3.96061, 1.13649], [0.772179, 1.826687, 1.67317], [2.344733, 6.742907, 2.485744], [0.774671, 4.634, 3.441155], [2.365047, 2.263004, 3.740129], [8.730734, 6.812795, 5.01456], [2.376404, 8.2955, 14.742131], [0.767811, 6.164837, 14.29355], [2.381548, 4.090331, 13.375465], [0.791734, 9.054484, 12.707239], [2.376569, 6.895211, 12.055707], [0.784725, 4.797725, 11.345154], [2.377865, 2.673601, 10.597759], [0.793857, 7.62228, 9.945367], [2.376956, 5.508689, 9.205425], [0.791935, 3.40387, 8.500392], [2.378526, 1.255096, 7.838893], [0.795651, 6.212035, 7.101014], [2.375751, 4.148282, 6.302246], [0.791275, 1.988029, 5.790567], [7.149385, 3.425183, 15.568581], [3.961313, 8.2198, 16.815162], [5.510705, 5.905321, 17.159187], [3.946763, 3.762675, 18.076143], [5.524195, 8.683081, 18.882702], [3.942708, 6.551269, 19.428958], [5.530615, 4.442879, 20.128071], [3.937264, 6.063742, 0.423852], [5.524575, 3.959565, 1.136161], [3.937057, 1.826687, 1.67317], [5.512282, 6.743566, 2.484459], [3.942915, 4.634, 3.441155], [5.532327, 2.263202, 3.741905], [2.396185, 6.814347, 5.014241], [5.539777, 8.357726, 14.736049], [3.983691, 6.164837, 14.29355], [5.575029, 4.079962, 13.521106], [3.965318, 9.054484, 12.707239], [5.541682, 6.886455, 12.060231], [3.969186, 4.797725, 11.345154], [5.543225, 2.680797, 10.609712], [3.961873, 7.62228, 9.945367], [5.549522, 5.508, 9.215249], [3.961203, 3.40387, 8.500392], [5.547895, 1.256737, 7.843172], [3.967445, 6.212035, 7.101014], [5.545599, 4.14897, 6.304525], [3.961533, 1.988029, 5.790567], [1.030085, 3.591977, 15.551486], [7.118247, 8.151557, 16.814476], [8.713281, 5.905321, 17.159187], [7.097933, 3.75912, 18.086628], [8.691441, 8.683081, 18.882702], [7.109451, 6.554208, 19.445388], [8.680999, 4.442879, 20.128071], [7.105807, 6.06763, 0.427554], [8.694327, 3.959565, 1.136161], [7.107818, 1.826217, 1.677626], [8.683583, 6.743566, 2.484459], [7.111993, 4.631204, 3.439962], [8.704166, 2.263202, 3.741905], [5.568035, 6.812795, 5.01456], [8.71943, 8.357726, 14.736049], [7.128951, 6.216363, 14.240432], [8.694467, 4.079962, 13.521106], [7.131726, 9.029454, 12.678483], [8.717856, 6.886455, 12.060231], [7.130156, 4.782245, 11.363715], [8.718904, 2.680797, 10.609712], [7.131065, 7.622488, 9.954573], [8.71079, 5.508, 9.215249], [7.129769, 3.401771, 8.503632], [8.715557, 1.256737, 7.843172], [7.134748, 6.21278, 7.10575], [8.712302, 4.14897, 6.304525], [7.129604, 1.988841, 5.790401]]}, "relaxed_by_dft_angstrom": {"symbols": ["W", "W", "W", "W", "W", "W", "W", "W", "W", "W", "W", "W", "W", "W", "W", "W", "W", "W", "W", "W", "W", "W", "W", "W", "W", "W", "W", "W", "Se", "W", "W", "W", "W", "W", "W", "W", "W", "W", "W", "W", "W", "W", "W", "W", "W", "W", "W", "W", "W", "W", "W", "W", "W", "W", "W", "W", "W", "W", "W", "W", "W", "W", "W", "W", "W", "W", "W", "W", "W", "W", "W", "W", "W", "W", "W", "W", "W", "W", "W", "W", "W", "W", "W", "W"], "cell": [[9.5064, 0.0, 0.0], [0.0, 7.085652, 0.0], [0.0, 3.306638, 20.520443]], "positions": [[3.771088, 3.581974, 15.526783], [0.76359, 8.192873, 16.82443], [2.350857, 5.843828, 17.154943], [0.743709, 3.754993, 18.092795], [2.341953, 8.683715, 18.892225], [0.754869, 6.546778, 19.43785], [2.335994, 4.446406, 20.144532], [0.748417, 6.0574, 0.431166], [2.340267, 3.959019, 1.142303], [0.754599, 1.818571, 1.674558], [2.306576, 6.732542, 2.500385], [0.763296, 4.617531, 3.436868], [2.362528, 2.257043, 3.737529], [8.780484, 6.812701, 5.012906], [2.379178, 8.307555, 14.738456], [0.774152, 6.16122, 14.298653], [2.384594, 4.097154, 13.360512], [0.802637, 9.060543, 12.707058], [2.383922, 6.905105, 12.049697], [0.793607, 4.807069, 11.345931], [2.386634, 2.679094, 10.592013], [0.804972, 7.631186, 9.943318], [2.386568, 5.517004, 9.206773], [0.802739, 3.415931, 8.498697], [2.391611, 1.262429, 7.841957], [0.815533, 6.221466, 7.107293], [2.386788, 4.150139, 6.305168], [0.804082, 1.993624, 5.795581], [7.137837, 3.322951, 15.528283], [3.953914, 8.206876, 16.822173], [5.486663, 5.911199, 17.174638], [3.916608, 3.754319, 18.074154], [5.516411, 8.703902, 18.876497], [3.928171, 6.547549, 19.431807], [5.516773, 4.45005, 20.117696], [3.917143, 6.059846, 0.427618], [5.508018, 3.957648, 1.134663], [3.921363, 1.818671, 1.67193], [5.480182, 6.733936, 2.490331], [3.93142, 4.617831, 3.431966], [5.530274, 2.252896, 3.741521], [2.434114, 6.815258, 5.02259], [5.52284, 8.366488, 14.742373], [3.981827, 6.166776, 14.292488], [5.579804, 4.089796, 13.49308], [3.964098, 9.059401, 12.702001], [5.552604, 6.8923, 12.063398], [3.977668, 4.806604, 11.344109], [5.554805, 2.68547, 10.607005], [3.97068, 7.630632, 9.94145], [5.561289, 5.517876, 9.213455], [3.972997, 3.415906, 8.498078], [5.561134, 1.267528, 7.843548], [3.984342, 6.221073, 7.107685], [5.55804, 4.157223, 6.29737], [3.973334, 1.993227, 5.795589], [1.062913, 3.580559, 15.55715], [7.111574, 8.06929, 16.826106], [8.712615, 5.907631, 17.176126], [7.09481, 3.765522, 18.082495], [8.678124, 8.699261, 18.877173], [7.094395, 6.555281, 19.450805], [8.6618, 4.448993, 20.120801], [7.086012, 6.071243, 0.427539], [8.67746, 3.956469, 1.135583], [7.090413, 1.821265, 1.677732], [8.64119, 6.733349, 2.490465], [7.100122, 4.620306, 3.43523], [8.700462, 2.253312, 3.742216], [5.594123, 6.814252, 5.014266], [8.736131, 8.373664, 14.747053], [7.134132, 6.235484, 14.232049], [8.701843, 4.088788, 13.512905], [7.136959, 9.040299, 12.681422], [8.723618, 6.891503, 12.067657], [7.140696, 4.79532, 11.35737], [8.726641, 2.6859, 10.610232], [7.141469, 7.631832, 9.952452], [8.719964, 5.518109, 9.214486], [7.141401, 3.412278, 8.498428], [8.729458, 1.268132, 7.843623], [7.153137, 6.224475, 7.106561], [8.722571, 4.158309, 6.295531], [7.141882, 1.992518, 5.793366]]}}, {"cell": "Σ5(210) tilt boundary with one Se", "site": "in place of one W, 0.3 Å from site 4, 12 neighbours at 2.55–3.35 Å and the next at 4.03", "energy_from_the_grain_eV": -2.602, "k_mesh": [4, 5, 2], "energy_eV": -868429.0349292521, "stress_GPa": [[3.2316, -0.0631, -0.4815], [-0.0631, 4.2786, 1.5184], [-0.4815, 1.5184, -1.0357]], "total_site_moment_bohr_magnetons": 0.0, "start_made_by": "relaxation in the learned potential PET-OMat", "start_angstrom": {"symbols": ["W", "W", "W", "Se", "W", "W", "W", "W", "W", "W", "W", "W", "W", "W", "W", "W", "W", "W", "W", "W", "W", "W", "W", "W", "W", "W", "W", "W", "W", "W", "W", "W", "W", "W", "W", "W", "W", "W", "W", "W", "W", "W", "W", "W", "W", "W", "W", "W", "W", "W", "W", "W", "W", "W", "W", "W", "W", "W", "W", "W", "W", "W", "W", "W", "W", "W", "W", "W", "W", "W", "W", "W", "W", "W", "W", "W", "W", "W", "W", "W", "W", "W", "W", "W"], "cell": [[9.5064, 0.0, 0.0], [0.0, 7.085652, 0.0], [0.0, 3.306638, 20.520443]], "positions": [[3.978346, 3.624956, 15.578788], [0.780647, 8.033726, 16.843584], [2.40213, 5.768585, 16.520251], [0.760333, 3.485348, 18.070116], [2.364757, 8.503418, 18.939249], [0.771851, 6.415206, 19.47066], [2.32031, 4.258361, 20.10256], [0.768207, 5.86863, 0.498914], [2.359829, 3.78931, 1.148964], [0.770218, 1.65954, 1.679816], [2.357374, 6.605856, 2.513216], [0.774393, 4.520978, 3.44698], [2.359995, 2.161854, 3.746774], [8.738194, 6.79543, 5.02904], [2.374882, 8.49989, 14.792759], [0.791351, 6.351933, 14.216865], [2.376875, 4.259994, 13.49635], [0.794126, 9.212548, 12.735619], [2.378965, 7.060632, 12.060141], [0.792556, 4.938066, 11.365242], [2.377746, 2.818045, 10.626794], [0.793465, 7.757619, 9.958673], [2.376799, 5.623283, 9.228291], [0.792169, 3.510518, 8.508612], [2.37847, 1.353521, 7.859808], [0.797148, 6.300708, 7.132359], [2.376429, 4.2078, 6.2925], [0.792004, 2.041539, 5.814187], [7.151624, 3.624956, 15.578788], [3.940458, 8.119628, 16.834142], [5.527593, 5.726275, 17.206555], [4.017235, 3.596301, 18.124228], [5.523418, 8.496682, 18.914733], [3.918532, 6.364994, 19.412193], [5.521407, 4.2792, 20.176882], [3.937731, 5.895924, 0.452635], [5.525051, 3.801584, 1.140158], [3.934165, 1.67766, 1.675678], [5.513533, 6.607022, 2.502507], [3.943593, 4.512168, 3.456403], [5.533847, 2.159461, 3.751722], [2.391775, 6.79543, 5.02904], [5.545204, 8.486692, 14.789789], [3.961322, 6.336513, 14.2478], [5.550348, 4.258725, 13.477833], [3.961438, 9.207091, 12.732211], [5.545369, 7.059196, 12.057908], [3.962255, 4.937022, 11.35978], [5.546665, 2.816969, 10.624157], [3.963494, 7.756506, 9.960106], [5.545756, 5.621385, 9.227959], [3.960708, 3.50916, 8.506674], [5.547326, 1.352926, 7.857748], [3.965765, 6.301546, 7.130409], [5.544551, 4.20825, 6.289574], [3.960406, 2.039792, 5.81073], [0.811785, 3.615625, 15.555242], [7.127236, 8.119628, 16.834142], [8.653056, 5.768585, 16.520251], [7.00983, 3.596301, 18.124228], [8.682079, 8.503418, 18.939249], [7.13157, 6.364994, 19.412193], [8.722504, 4.258361, 20.10256], [7.105083, 5.895924, 0.452635], [8.690273, 3.78931, 1.148964], [7.112671, 1.67766, 1.675678], [8.669692, 6.605856, 2.513216], [7.111593, 4.512168, 3.456403], [8.707699, 2.161854, 3.746774], [5.564985, 6.794632, 5.023395], [8.715526, 8.49989, 14.792759], [7.12778, 6.336513, 14.2478], [8.723821, 4.259994, 13.49635], [7.133214, 9.207091, 12.732211], [8.711773, 7.060632, 12.060141], [7.129257, 4.937022, 11.35978], [8.715584, 2.818045, 10.626794], [7.129836, 7.756506, 9.960106], [8.714713, 5.623283, 9.228291], [7.13003, 3.50916, 8.506674], [8.716182, 1.353521, 7.859808], [7.134931, 6.301546, 7.130409], [8.712673, 4.2078, 6.2925], [7.130002, 2.039792, 5.81073]]}, "relaxed_by_dft_angstrom": {"symbols": ["W", "W", "W", "Se", "W", "W", "W", "W", "W", "W", "W", "W", "W", "W", "W", "W", "W", "W", "W", "W", "W", "W", "W", "W", "W", "W", "W", "W", "W", "W", "W", "W", "W", "W", "W", "W", "W", "W", "W", "W", "W", "W", "W", "W", "W", "W", "W", "W", "W", "W", "W", "W", "W", "W", "W", "W", "W", "W", "W", "W", "W", "W", "W", "W", "W", "W", "W", "W", "W", "W", "W", "W", "W", "W", "W", "W", "W", "W", "W", "W", "W", "W", "W", "W"], "cell": [[9.5064, 0.0, 0.0], [0.0, 7.085652, 0.0], [0.0, 3.306638, 20.520443]], "positions": [[4.043801, 3.629759, 15.565219], [0.774681, 7.936269, 16.862095], [2.449831, 5.740147, 16.403379], [0.746923, 3.394499, 18.078719], [2.339187, 8.470227, 18.954574], [0.724254, 6.408596, 19.521777], [2.268369, 4.247729, 20.126946], [0.709838, 5.858236, 0.50913], [2.308261, 3.762773, 1.165455], [0.71398, 1.630207, 1.699098], [2.258701, 6.582407, 2.520138], [0.740499, 4.487506, 3.442469], [2.342158, 2.154474, 3.757484], [8.849034, 6.801156, 5.013441], [2.381585, 8.565357, 14.801448], [0.806773, 6.390068, 14.217985], [2.391126, 4.281936, 13.485829], [0.815345, 9.22735, 12.732544], [2.400558, 7.08014, 12.065361], [0.820864, 4.959359, 11.359115], [2.405094, 2.83544, 10.624726], [0.82377, 7.776729, 9.955619], [2.405991, 5.641621, 9.224553], [0.822855, 3.529132, 8.505367], [2.414333, 1.371637, 7.861102], [0.851699, 6.319514, 7.135066], [2.40044, 4.223111, 6.288447], [0.819088, 2.056251, 5.816688], [7.144223, 3.634267, 15.532945], [3.925826, 8.112546, 16.85352], [5.495196, 5.69939, 17.227945], [3.938405, 3.569798, 18.144078], [5.476454, 8.476216, 18.934541], [3.879721, 6.348251, 19.435474], [5.464531, 4.260347, 20.178688], [3.882025, 5.877277, 0.477765], [5.476807, 3.781872, 1.154141], [3.883834, 1.653577, 1.693811], [5.42212, 6.590617, 2.520053], [3.913031, 4.478624, 3.471003], [5.518687, 2.158476, 3.758153], [2.511896, 6.796879, 5.022809], [5.558798, 8.524088, 14.80068], [3.972713, 6.377293, 14.251209], [5.569466, 4.281034, 13.450322], [3.983286, 9.220147, 12.730766], [5.569989, 7.077522, 12.057433], [3.988831, 4.958269, 11.3577], [5.574826, 2.83317, 10.620074], [3.994273, 7.773494, 9.959088], [5.575657, 5.636901, 9.220531], [3.991069, 3.527066, 8.50302], [5.584927, 1.368554, 7.859249], [4.019331, 6.318911, 7.139666], [5.568266, 4.21953, 6.28208], [3.990508, 2.050319, 5.813111], [0.812071, 3.605698, 15.542115], [7.122992, 8.085881, 16.854021], [8.629651, 5.745859, 16.429406], [6.918809, 3.554213, 18.094206], [8.636762, 8.480675, 18.940115], [7.086173, 6.334293, 19.416944], [8.663458, 4.24163, 20.08273], [7.044547, 5.879061, 0.459483], [8.63909, 3.76351, 1.15253], [7.061479, 1.650484, 1.680502], [8.576428, 6.587935, 2.505471], [7.075842, 4.483043, 3.454944], [8.683149, 2.159227, 3.752632], [5.67551, 6.790753, 5.024761], [8.733191, 8.559641, 14.805825], [7.148951, 6.374853, 14.247046], [8.749613, 4.28385, 13.479594], [7.153895, 9.21808, 12.726204], [8.741406, 7.081036, 12.063611], [7.15687, 4.958777, 11.355373], [8.745365, 2.836133, 10.623659], [7.160261, 7.772258, 9.957432], [8.745127, 5.642402, 9.222847], [7.160687, 3.527233, 8.501877], [8.75398, 1.372008, 7.860685], [7.191305, 6.319171, 7.137001], [8.736586, 4.227337, 6.288748], [7.158586, 2.050358, 5.811349]]}}], "run_times": ["r²SCAN equation of state in the DFT code (1 atoms): 12 s on 16 vCPUs (Intel Xeon).", "vibrations with the learned potential PET-OMat (128 atoms): 84 s on 16 vCPUs (AMD EPYC).", "search for sites, and vibrations, with the learned potential PET-OMat, 4 runs (84 to 128 atoms): 135 to 247 s each on 16 vCPUs (AMD EPYC).", "r²SCAN relaxation, 9 runs (84 to 128 atoms): 60 to 2,216 s each on 16 vCPUs (AMD EPYC, Intel Xeon).", "search for the boundary's structure with the learned potential PET-OMat, 3 runs (84 to 108 atoms): 39 to 58 s each on 16 vCPUs (AMD EPYC, Intel Xeon).", "r²SCAN relaxation, 4 runs (96 to 97 atoms): 114 to 706 s each on 60 vCPUs (AMD EPYC)."]}